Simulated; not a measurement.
{"series": "N atoms in place of O in amorphous In–Ga oxide (In:Ga = 3:1)", "what_changes": "the site, named by the metals about the O that was taken out", "about": "These values are gathered from the members' own records, and the series may have further members that aren't given here. A pair of members is compared in the methods that have both. The methods disagree on it if two put it in opposite orders, each by more than any stated margin, and it's otherwise too close to tell if one is within that margin. Signs are counted likewise. A percentage is null where the mean size is within the margin. Agreement between methods doesn't show that they're right.", "quantities": [{"quantity": "the level (+1/−1) from the conduction edge, in eV", "methods_and_checks": ["Plane-wave PAW DFT in our DFT code, in periodic amorphous cells of about 72 metal atoms that a learned potential quenched and r²SCAN relaxed. r²SCAN found the structures, and the hybrids are single points there. DD-PBE0 has 1/ε∞ of exact exchange, and HISS is a double range-separated hybrid. Each site is an O that was chosen at random, apart from its cell's others. \"HSE06, relaxed\" is no single point, but has each structure converged again in HSE06. At each charge DFT relaxed starting structures about the site. Where a first round of those gave a form of the wanted sort, with an even number of electrons, a learned potential proposed more. The lowest form of that sort was taken, which needn't be the lowest in the cell. Where hops were searched, it then settled, step by step, into any lower minimum that it reaches with its charge kept, either over less than 0.2 eV or, if that minimum is no hop away, by a way no higher than its lowest hop. The film wasn't annealed about it. At −1 it's the ion N³⁻ at the chosen O's site, or within 2.5 Å of it. At 0 that N has one hole, and at +1 it's bonded to a neighbouring O, wherever the two then lie. A lone N with two holes, or one that is bonded to several O, wasn't searched. A single hole counts as trapped if two atoms have at least 0.45 of its spin in r²SCAN, by Hirshfeld's moments. r²SCAN tends to spread a hole, and to distort the film too little about it. It may find none where a hybrid would, and the hybrids' single points may bind one too weakly. That, or a missed form, would make the correlation energy U too low. A formation energy has the Fermi level at the same method's conduction edge, counts N from ½N₂ and O from ½O₂ at rest, and has Kumagai and Oba's correction for a charge's images. A level (q/q′) is the Fermi level at which those charges' lowest forms tie. Unless they say otherwise, levels are counted from the same method's conduction edge in the perfect cell, with its atoms at rest, so a positive one is in the band. The valence edge is that cell's highest filled level, and a level under it means that the holes would rather be in the band. Two charges' forms may lie at different places, and what is calculated from both then includes the energy of that move. A site that has no such form, as one that traps nothing, has no value. At 30 sites of ten such defects in three compositions, r²SCAN's search was repeated with up to twice the starts and other random shakes. Of their 55 forms, 51 kept their energy within 0.05 eV. The other four differed by 0.3 to 0.5 eV (20 to 35% of r²SCAN's mean gap), two each way, so a search can miss a lower form. In cells four times as large, relaxed again in r²SCAN at the lower cutoff and with no new search, 55 formation energies moved by 0.13 eV, and 39 levels by 0.12 (root mean squares; both about 9% of that gap). Those of charged added O, of two holes and of two trapped electrons moved by up to 0.5. At the same structures, 16 r²SCAN levels differed in VASP by 0.04 eV, and 47 formation energies by 0.08 (root mean squares; 3 and 6% of that gap). From each method's conduction edge, 27 two-electron levels of added O, and of N, F or Cl in an O's place, lay on average 0.60 eV higher in r²SCAN than in the RPA with G₀W₀'s edge, and 0.42 higher in HSE06 (20 and 14% of G₀W₀'s gap). DD-PBE0's and HISS's differed from the RPA's by 2 and 4% of it (root mean squares). No energy or level of this defect in an amorphous film was compared with a measurement, so those and their trends with composition are unchecked. In crystals, the enthalpies of making Zn₃N₂, GaN and InN from their metals' oxides and N₂, with O₂ given off, were compared with measured ones, at 298 K and with r²SCAN's harmonic modes. HSE06's were 8% too low (0.39 eV for each N; a root mean square), which misses our bar of 0.2 eV, DD-PBE0's 8%, r²SCAN's 6% and HISS's 3%. HSE06's changes between metals were off by 22% of the measured changes, within our bar of 50%. In crystalline ZnO, the (0/−1) level's depth under the conduction edge was compared with a measured optical threshold. HSE06's was 45% too shallow (0.95 eV), which misses our bar of 0.3 eV, r²SCAN's 72%, DD-PBE0's 30% and HISS's 27%, though a threshold can overstate a level's depth. There HSE06 puts most of the neutral form's hole on N, as is observed. The level's change between oxides is unchecked. HSE06's gap of amorphous InGaZnO₄ is 21% under measured ones, and DD-PBE0's and HISS's are 8 to 9% over."], "members": [{"member": "cell 1, site 102 (In2Ga2)", "r²SCAN": -0.22, "HSE06": -0.31, "DD-PBE0": -0.64, "HISS": -0.72, "HSE06, relaxed": -0.34}, {"member": "cell 1, site 148 (InGa2)", "r²SCAN": -0.19, "HSE06": -0.36, "DD-PBE0": -0.68, "HISS": -0.8, "HSE06, relaxed": -0.4}, {"member": "cell 2, site 144 (In3Ga)", "r²SCAN": -0.6, "HSE06": -0.63, "DD-PBE0": -0.95, "HISS": -0.94, "HSE06, relaxed": -0.69}, {"member": "cell 2, site 76 (InGa2)", "r²SCAN": -0.15, "HSE06": -0.31, "DD-PBE0": -0.63, "HISS": -0.75, "HSE06, relaxed": -0.38}, {"member": "cell 3, site 142 (InGa2)", "r²SCAN": -0.32, "HSE06": -0.44, "DD-PBE0": -0.77, "HISS": -0.92, "HSE06, relaxed": -0.47}, {"member": "cell 3, site 144 (In2Ga)", "r²SCAN": -0.38, "HSE06": -0.47, "DD-PBE0": -0.79, "HISS": -0.85, "HSE06, relaxed": -0.51}, {"member": "cell 4, site 122 (In3Ga)", "r²SCAN": -0.52, "HSE06": -0.63, "DD-PBE0": -0.94, "HISS": -0.95, "HSE06, relaxed": -0.68}, {"member": "cell 4, site 170 (In3)", "note": "One of its forms is shallow in r²SCAN.", "r²SCAN": 0.0, "HSE06": -0.06, "DD-PBE0": -0.38, "HISS": -0.41, "HSE06, relaxed": -0.12}, {"member": "cell 5, site 78 (In3Ga)", "r²SCAN": -0.43, "HSE06": -0.6, "DD-PBE0": -0.93, "HISS": -1.09, "HSE06, relaxed": -0.6}, {"member": "cell 5, site 89 (In4)", "r²SCAN": -0.89, "HSE06": -1.06, "DD-PBE0": -1.39, "HISS": -1.62, "HSE06, relaxed": -1.09}, {"member": "cell 6, site 169 (In3)", "r²SCAN": -0.23, "HSE06": -0.28, "DD-PBE0": -0.6, "HISS": -0.6, "HSE06, relaxed": -0.29}, {"member": "cell 6, site 172 (In3Ga)", "r²SCAN": -0.13, "HSE06": -0.32, "DD-PBE0": -0.64, "HISS": -0.78, "HSE06, relaxed": -0.34}, {"member": "cell 7, site 149 (In2Ga2)", "r²SCAN": -0.16, "HSE06": -0.28, "DD-PBE0": -0.6, "HISS": -0.69, "HSE06, relaxed": -0.31}, {"member": "cell 7, site 162 (In3Ga)", "note": "Its charges' forms lie 2.3 Å apart.", "r²SCAN": -0.49, "HSE06": -0.65, "DD-PBE0": -0.97, "HISS": -1.1, "HSE06, relaxed": -0.69}, {"member": "cell 8, site 176 (In4)", "r²SCAN": -0.3, "HSE06": -0.49, "DD-PBE0": -0.81, "HISS": -0.93, "HSE06, relaxed": -0.52}, {"member": "cell 8, site 91 (In3Ga)", "r²SCAN": -0.48, "HSE06": -0.6, "DD-PBE0": -0.92, "HISS": -1.01, "HSE06, relaxed": -0.64}], "agreement": {"margin": 0.05, "all methods": {"on_each_member's_sign": {"agree": 15, "disagree": 0, "too_close_to_tell": 1}, "on_each_pair's_order": {"agree": 86, "disagree": 10, "too_close_to_tell": 24}}, "HSE06 against r²SCAN": {"on_each_member's_sign": {"agree": 15, "disagree": 0, "too_close_to_tell": 1}, "on_each_pair's_order": {"agree": 91, "disagree": 0, "too_close_to_tell": 29}, "mean_difference": -0.125, "mean_absolute_difference_as_percent_of_the_mean_size": 36.4, "mean_absolute_difference_in_changes_between_members_as_percent_of_their_mean_size": 23.6}, "DD-PBE0 against r²SCAN": {"on_each_member's_sign": {"agree": 15, "disagree": 0, "too_close_to_tell": 1}, "on_each_pair's_order": {"agree": 91, "disagree": 0, "too_close_to_tell": 29}, "mean_difference": -0.447, "mean_absolute_difference_as_percent_of_the_mean_size": 130.2, "mean_absolute_difference_in_changes_between_members_as_percent_of_their_mean_size": 24.2}, "HISS against r²SCAN": {"on_each_member's_sign": {"agree": 15, "disagree": 0, "too_close_to_tell": 1}, "on_each_pair's_order": {"agree": 86, "disagree": 10, "too_close_to_tell": 24}, "mean_difference": -0.542, "mean_absolute_difference_as_percent_of_the_mean_size": 157.9, "mean_absolute_difference_in_changes_between_members_as_percent_of_their_mean_size": 52.8}, "HSE06, relaxed against r²SCAN": {"on_each_member's_sign": {"agree": 15, "disagree": 0, "too_close_to_tell": 1}, "on_each_pair's_order": {"agree": 95, "disagree": 1, "too_close_to_tell": 24}, "mean_difference": -0.161, "mean_absolute_difference_as_percent_of_the_mean_size": 47.0, "mean_absolute_difference_in_changes_between_members_as_percent_of_their_mean_size": 22.8}}}, {"quantity": "the level (+1/0) from the conduction edge, in eV", "methods_and_checks": ["Plane-wave PAW DFT in our DFT code, in periodic amorphous cells of about 72 metal atoms that a learned potential quenched and r²SCAN relaxed. r²SCAN found the structures, and the hybrids are single points there. DD-PBE0 has 1/ε∞ of exact exchange, and HISS is a double range-separated hybrid. Each site is an O that was chosen at random, apart from its cell's others. \"HSE06, relaxed\" is no single point, but has each structure converged again in HSE06. At each charge DFT relaxed starting structures about the site. Where a first round of those gave a form of the wanted sort, with an even number of electrons, a learned potential proposed more. The lowest form of that sort was taken, which needn't be the lowest in the cell. Where hops were searched, it then settled, step by step, into any lower minimum that it reaches with its charge kept, either over less than 0.2 eV or, if that minimum is no hop away, by a way no higher than its lowest hop. The film wasn't annealed about it. At −1 it's the ion N³⁻ at the chosen O's site, or within 2.5 Å of it. At 0 that N has one hole, and at +1 it's bonded to a neighbouring O, wherever the two then lie. A lone N with two holes, or one that is bonded to several O, wasn't searched. A single hole counts as trapped if two atoms have at least 0.45 of its spin in r²SCAN, by Hirshfeld's moments. r²SCAN tends to spread a hole, and to distort the film too little about it. It may find none where a hybrid would, and the hybrids' single points may bind one too weakly. That, or a missed form, would make the correlation energy U too low. A formation energy has the Fermi level at the same method's conduction edge, counts N from ½N₂ and O from ½O₂ at rest, and has Kumagai and Oba's correction for a charge's images. A level (q/q′) is the Fermi level at which those charges' lowest forms tie. Unless they say otherwise, levels are counted from the same method's conduction edge in the perfect cell, with its atoms at rest, so a positive one is in the band. The valence edge is that cell's highest filled level, and a level under it means that the holes would rather be in the band. Two charges' forms may lie at different places, and what is calculated from both then includes the energy of that move. A site that has no such form, as one that traps nothing, has no value. At 30 sites of ten such defects in three compositions, r²SCAN's search was repeated with up to twice the starts and other random shakes. Of their 55 forms, 51 kept their energy within 0.05 eV. The other four differed by 0.3 to 0.5 eV (20 to 35% of r²SCAN's mean gap), two each way, so a search can miss a lower form. In cells four times as large, relaxed again in r²SCAN at the lower cutoff and with no new search, 55 formation energies moved by 0.13 eV, and 39 levels by 0.12 (root mean squares; both about 9% of that gap). Those of charged added O, of two holes and of two trapped electrons moved by up to 0.5. At the same structures, 16 r²SCAN levels differed in VASP by 0.04 eV, and 47 formation energies by 0.08 (root mean squares; 3 and 6% of that gap). From each method's conduction edge, 27 two-electron levels of added O, and of N, F or Cl in an O's place, lay on average 0.60 eV higher in r²SCAN than in the RPA with G₀W₀'s edge, and 0.42 higher in HSE06 (20 and 14% of G₀W₀'s gap). DD-PBE0's and HISS's differed from the RPA's by 2 and 4% of it (root mean squares). No energy or level of this defect in an amorphous film was compared with a measurement, so those and their trends with composition are unchecked. In crystals, the enthalpies of making Zn₃N₂, GaN and InN from their metals' oxides and N₂, with O₂ given off, were compared with measured ones, at 298 K and with r²SCAN's harmonic modes. HSE06's were 8% too low (0.39 eV for each N; a root mean square), which misses our bar of 0.2 eV, DD-PBE0's 8%, r²SCAN's 6% and HISS's 3%. HSE06's changes between metals were off by 22% of the measured changes, within our bar of 50%. In crystalline ZnO, the (0/−1) level's depth under the conduction edge was compared with a measured optical threshold. HSE06's was 45% too shallow (0.95 eV), which misses our bar of 0.3 eV, r²SCAN's 72%, DD-PBE0's 30% and HISS's 27%, though a threshold can overstate a level's depth. There HSE06 puts most of the neutral form's hole on N, as is observed. The level's change between oxides is unchecked. HSE06's gap of amorphous InGaZnO₄ is 21% under measured ones, and DD-PBE0's and HISS's are 8 to 9% over."], "members": [{"member": "cell 1, site 102 (In2Ga2)", "r²SCAN": -0.02, "HSE06": 0.08, "DD-PBE0": -0.25, "HISS": -0.39, "HSE06, relaxed": 0.06}, {"member": "cell 1, site 148 (InGa2)", "r²SCAN": 0.04, "HSE06": -0.08, "DD-PBE0": -0.42, "HISS": -0.77, "HSE06, relaxed": -0.13}, {"member": "cell 2, site 144 (In3Ga)", "r²SCAN": -0.26, "HSE06": 0.03, "DD-PBE0": -0.29, "HISS": -0.2, "HSE06, relaxed": -0.06}, {"member": "cell 2, site 76 (InGa2)", "r²SCAN": 0.06, "HSE06": 0.12, "DD-PBE0": -0.21, "HISS": -0.43, "HSE06, relaxed": 0.0}, {"member": "cell 3, site 142 (InGa2)", "r²SCAN": -0.25, "HSE06": -0.29, "DD-PBE0": -0.64, "HISS": -1.04, "HSE06, relaxed": -0.32}, {"member": "cell 3, site 144 (In2Ga)", "r²SCAN": -0.42, "HSE06": -0.41, "DD-PBE0": -0.74, "HISS": -0.94, "HSE06, relaxed": -0.44}, {"member": "cell 4, site 122 (In3Ga)", "r²SCAN": -0.5, "HSE06": -0.51, "DD-PBE0": -0.84, "HISS": -1.02}, {"member": "cell 4, site 170 (In3)", "r²SCAN": -0.41, "HSE06": -0.4, "DD-PBE0": -0.73, "HISS": -0.95, "HSE06, relaxed": -0.47}, {"member": "cell 5, site 78 (In3Ga)", "r²SCAN": -0.2, "HSE06": -0.29, "DD-PBE0": -0.63, "HISS": -0.96, "HSE06, relaxed": -0.27}, {"member": "cell 5, site 89 (In4)", "r²SCAN": -0.97, "HSE06": -0.91, "DD-PBE0": -1.24, "HISS": -1.59, "HSE06, relaxed": -0.93}, {"member": "cell 6, site 169 (In3)", "r²SCAN": -0.18, "HSE06": -0.04, "DD-PBE0": -0.37, "HISS": -0.43, "HSE06, relaxed": -0.04}, {"member": "cell 6, site 172 (In3Ga)", "r²SCAN": -0.3, "HSE06": -0.35, "DD-PBE0": -0.68, "HISS": -0.89, "HSE06, relaxed": -0.36}, {"member": "cell 7, site 149 (In2Ga2)", "r²SCAN": -0.04, "HSE06": 0.0, "DD-PBE0": -0.33, "HISS": -0.53, "HSE06, relaxed": -0.03}, {"member": "cell 7, site 162 (In3Ga)", "note": "Its charges' forms lie 2.4 Å apart.", "r²SCAN": -0.48, "HSE06": -0.51, "DD-PBE0": -0.85, "HISS": -1.1, "HSE06, relaxed": -0.55}, {"member": "cell 8, site 176 (In4)", "r²SCAN": -0.65, "HSE06": -0.77, "DD-PBE0": -1.11, "HISS": -1.42, "HSE06, relaxed": -0.8}, {"member": "cell 8, site 91 (In3Ga)", "r²SCAN": -0.25, "HSE06": -0.17, "DD-PBE0": -0.49, "HISS": -0.55, "HSE06, relaxed": -0.21}], "agreement": {"margin": 0.05, "all methods": {"on_each_member's_sign": {"agree": 10, "disagree": 2, "too_close_to_tell": 4}, "on_each_pair's_order": {"agree": 83, "disagree": 16, "too_close_to_tell": 21}}, "HSE06 against r²SCAN": {"on_each_member's_sign": {"agree": 11, "disagree": 0, "too_close_to_tell": 5}, "on_each_pair's_order": {"agree": 96, "disagree": 5, "too_close_to_tell": 19}, "mean_difference": 0.0206, "mean_absolute_difference_as_percent_of_the_mean_size": 24.9, "mean_absolute_difference_in_changes_between_members_as_percent_of_their_mean_size": 38.5}, "DD-PBE0 against r²SCAN": {"on_each_member's_sign": {"agree": 12, "disagree": 1, "too_close_to_tell": 3}, "on_each_pair's_order": {"agree": 95, "disagree": 5, "too_close_to_tell": 20}, "mean_difference": -0.312, "mean_absolute_difference_as_percent_of_the_mean_size": 99.2, "mean_absolute_difference_in_changes_between_members_as_percent_of_their_mean_size": 40.8}, "HISS against r²SCAN": {"on_each_member's_sign": {"agree": 12, "disagree": 1, "too_close_to_tell": 3}, "on_each_pair's_order": {"agree": 85, "disagree": 14, "too_close_to_tell": 21}, "mean_difference": -0.524, "mean_absolute_difference_as_percent_of_the_mean_size": 169.0, "mean_absolute_difference_in_changes_between_members_as_percent_of_their_mean_size": 83.6}, "HSE06, relaxed against r²SCAN": {"on_each_member's_sign": {"agree": 10, "disagree": 0, "too_close_to_tell": 5}, "on_each_pair's_order": {"agree": 82, "disagree": 6, "too_close_to_tell": 17}, "mean_difference": -0.0147, "mean_absolute_difference_as_percent_of_the_mean_size": 27.4, "mean_absolute_difference_in_changes_between_members_as_percent_of_their_mean_size": 37.5}}}, {"quantity": "the level (0/−1) from the conduction edge, in eV", "methods_and_checks": ["Plane-wave PAW DFT in our DFT code, in periodic amorphous cells of about 72 metal atoms that a learned potential quenched and r²SCAN relaxed. r²SCAN found the structures, and the hybrids are single points there. DD-PBE0 has 1/ε∞ of exact exchange, and HISS is a double range-separated hybrid. Each site is an O that was chosen at random, apart from its cell's others. \"HSE06, relaxed\" is no single point, but has each structure converged again in HSE06. At each charge DFT relaxed starting structures about the site. Where a first round of those gave a form of the wanted sort, with an even number of electrons, a learned potential proposed more. The lowest form of that sort was taken, which needn't be the lowest in the cell. Where hops were searched, it then settled, step by step, into any lower minimum that it reaches with its charge kept, either over less than 0.2 eV or, if that minimum is no hop away, by a way no higher than its lowest hop. The film wasn't annealed about it. At −1 it's the ion N³⁻ at the chosen O's site, or within 2.5 Å of it. At 0 that N has one hole, and at +1 it's bonded to a neighbouring O, wherever the two then lie. A lone N with two holes, or one that is bonded to several O, wasn't searched. A single hole counts as trapped if two atoms have at least 0.45 of its spin in r²SCAN, by Hirshfeld's moments. r²SCAN tends to spread a hole, and to distort the film too little about it. It may find none where a hybrid would, and the hybrids' single points may bind one too weakly. That, or a missed form, would make the correlation energy U too low. A formation energy has the Fermi level at the same method's conduction edge, counts N from ½N₂ and O from ½O₂ at rest, and has Kumagai and Oba's correction for a charge's images. A level (q/q′) is the Fermi level at which those charges' lowest forms tie. Unless they say otherwise, levels are counted from the same method's conduction edge in the perfect cell, with its atoms at rest, so a positive one is in the band. The valence edge is that cell's highest filled level, and a level under it means that the holes would rather be in the band. Two charges' forms may lie at different places, and what is calculated from both then includes the energy of that move. A site that has no such form, as one that traps nothing, has no value. At 30 sites of ten such defects in three compositions, r²SCAN's search was repeated with up to twice the starts and other random shakes. Of their 55 forms, 51 kept their energy within 0.05 eV. The other four differed by 0.3 to 0.5 eV (20 to 35% of r²SCAN's mean gap), two each way, so a search can miss a lower form. In cells four times as large, relaxed again in r²SCAN at the lower cutoff and with no new search, 55 formation energies moved by 0.13 eV, and 39 levels by 0.12 (root mean squares; both about 9% of that gap). Those of charged added O, of two holes and of two trapped electrons moved by up to 0.5. At the same structures, 16 r²SCAN levels differed in VASP by 0.04 eV, and 47 formation energies by 0.08 (root mean squares; 3 and 6% of that gap). From each method's conduction edge, 27 two-electron levels of added O, and of N, F or Cl in an O's place, lay on average 0.60 eV higher in r²SCAN than in the RPA with G₀W₀'s edge, and 0.42 higher in HSE06 (20 and 14% of G₀W₀'s gap). DD-PBE0's and HISS's differed from the RPA's by 2 and 4% of it (root mean squares). No energy or level of this defect in an amorphous film was compared with a measurement, so those and their trends with composition are unchecked. In crystals, the enthalpies of making Zn₃N₂, GaN and InN from their metals' oxides and N₂, with O₂ given off, were compared with measured ones, at 298 K and with r²SCAN's harmonic modes. HSE06's were 8% too low (0.39 eV for each N; a root mean square), which misses our bar of 0.2 eV, DD-PBE0's 8%, r²SCAN's 6% and HISS's 3%. HSE06's changes between metals were off by 22% of the measured changes, within our bar of 50%. In crystalline ZnO, the (0/−1) level's depth under the conduction edge was compared with a measured optical threshold. HSE06's was 45% too shallow (0.95 eV), which misses our bar of 0.3 eV, r²SCAN's 72%, DD-PBE0's 30% and HISS's 27%, though a threshold can overstate a level's depth. There HSE06 puts most of the neutral form's hole on N, as is observed. The level's change between oxides is unchecked. HSE06's gap of amorphous InGaZnO₄ is 21% under measured ones, and DD-PBE0's and HISS's are 8 to 9% over."], "members": [{"member": "cell 1, site 102 (In2Ga2)", "r²SCAN": -0.41, "HSE06": -0.71, "DD-PBE0": -1.02, "HISS": -1.05, "HSE06, relaxed": -0.74}, {"member": "cell 1, site 148 (InGa2)", "r²SCAN": -0.42, "HSE06": -0.64, "DD-PBE0": -0.95, "HISS": -0.84, "HSE06, relaxed": -0.68}, {"member": "cell 2, site 144 (In3Ga)", "r²SCAN": -0.94, "HSE06": -1.29, "DD-PBE0": -1.62, "HISS": -1.68, "HSE06, relaxed": -1.32}, {"member": "cell 2, site 76 (InGa2)", "r²SCAN": -0.36, "HSE06": -0.74, "DD-PBE0": -1.05, "HISS": -1.07, "HSE06, relaxed": -0.77}, {"member": "cell 3, site 142 (InGa2)", "r²SCAN": -0.38, "HSE06": -0.59, "DD-PBE0": -0.9, "HISS": -0.79, "HSE06, relaxed": -0.63}, {"member": "cell 3, site 144 (In2Ga)", "r²SCAN": -0.33, "HSE06": -0.54, "DD-PBE0": -0.85, "HISS": -0.76, "HSE06, relaxed": -0.58}, {"member": "cell 4, site 122 (In3Ga)", "r²SCAN": -0.55, "HSE06": -0.75, "DD-PBE0": -1.05, "HISS": -0.88}, {"member": "cell 4, site 170 (In3)", "note": "One of its forms is shallow in r²SCAN.", "r²SCAN": 0.41, "HSE06": 0.29, "DD-PBE0": -0.02, "HISS": 0.13, "HSE06, relaxed": 0.23}, {"member": "cell 5, site 78 (In3Ga)", "r²SCAN": -0.66, "HSE06": -0.92, "DD-PBE0": -1.23, "HISS": -1.22, "HSE06, relaxed": -0.94}, {"member": "cell 5, site 89 (In4)", "r²SCAN": -0.81, "HSE06": -1.21, "DD-PBE0": -1.54, "HISS": -1.65, "HSE06, relaxed": -1.25}, {"member": "cell 6, site 169 (In3)", "r²SCAN": -0.27, "HSE06": -0.52, "DD-PBE0": -0.83, "HISS": -0.77, "HSE06, relaxed": -0.54}, {"member": "cell 6, site 172 (In3Ga)", "r²SCAN": 0.04, "HSE06": -0.28, "DD-PBE0": -0.6, "HISS": -0.66, "HSE06, relaxed": -0.32}, {"member": "cell 7, site 149 (In2Ga2)", "r²SCAN": -0.29, "HSE06": -0.55, "DD-PBE0": -0.86, "HISS": -0.84, "HSE06, relaxed": -0.59}, {"member": "cell 7, site 162 (In3Ga)", "r²SCAN": -0.5, "HSE06": -0.78, "DD-PBE0": -1.09, "HISS": -1.09, "HSE06, relaxed": -0.82}, {"member": "cell 8, site 176 (In4)", "r²SCAN": 0.05, "HSE06": -0.21, "DD-PBE0": -0.52, "HISS": -0.44, "HSE06, relaxed": -0.25}, {"member": "cell 8, site 91 (In3Ga)", "r²SCAN": -0.7, "HSE06": -1.03, "DD-PBE0": -1.36, "HISS": -1.47, "HSE06, relaxed": -1.08}], "agreement": {"margin": 0.05, "all methods": {"on_each_member's_sign": {"agree": 13, "disagree": 0, "too_close_to_tell": 3}, "on_each_pair's_order": {"agree": 96, "disagree": 3, "too_close_to_tell": 21}}, "HSE06 against r²SCAN": {"on_each_member's_sign": {"agree": 14, "disagree": 0, "too_close_to_tell": 2}, "on_each_pair's_order": {"agree": 102, "disagree": 1, "too_close_to_tell": 17}, "mean_difference": -0.272, "mean_absolute_difference_as_percent_of_the_mean_size": 61.1, "mean_absolute_difference_in_changes_between_members_as_percent_of_their_mean_size": 22.1}, "DD-PBE0 against r²SCAN": {"on_each_member's_sign": {"agree": 13, "disagree": 0, "too_close_to_tell": 3}, "on_each_pair's_order": {"agree": 102, "disagree": 1, "too_close_to_tell": 17}, "mean_difference": -0.586, "mean_absolute_difference_as_percent_of_the_mean_size": 131.6, "mean_absolute_difference_in_changes_between_members_as_percent_of_their_mean_size": 24.1}, "HISS against r²SCAN": {"on_each_member's_sign": {"agree": 14, "disagree": 0, "too_close_to_tell": 2}, "on_each_pair's_order": {"agree": 96, "disagree": 3, "too_close_to_tell": 21}, "mean_difference": -0.56, "mean_absolute_difference_as_percent_of_the_mean_size": 125.8, "mean_absolute_difference_in_changes_between_members_as_percent_of_their_mean_size": 50.7}, "HSE06, relaxed against r²SCAN": {"on_each_member's_sign": {"agree": 13, "disagree": 0, "too_close_to_tell": 2}, "on_each_pair's_order": {"agree": 90, "disagree": 1, "too_close_to_tell": 14}, "mean_difference": -0.314, "mean_absolute_difference_as_percent_of_the_mean_size": 71.7, "mean_absolute_difference_in_changes_between_members_as_percent_of_their_mean_size": 20.7}}}, {"quantity": "the level (+1/−1) over the valence edge, in eV", "methods_and_checks": ["Plane-wave PAW DFT in our DFT code, in periodic amorphous cells of about 72 metal atoms that a learned potential quenched and r²SCAN relaxed. r²SCAN found the structures, and the hybrids are single points there. DD-PBE0 has 1/ε∞ of exact exchange, and HISS is a double range-separated hybrid. Each site is an O that was chosen at random, apart from its cell's others. \"HSE06, relaxed\" is no single point, but has each structure converged again in HSE06. At each charge DFT relaxed starting structures about the site. Where a first round of those gave a form of the wanted sort, with an even number of electrons, a learned potential proposed more. The lowest form of that sort was taken, which needn't be the lowest in the cell. Where hops were searched, it then settled, step by step, into any lower minimum that it reaches with its charge kept, either over less than 0.2 eV or, if that minimum is no hop away, by a way no higher than its lowest hop. The film wasn't annealed about it. At −1 it's the ion N³⁻ at the chosen O's site, or within 2.5 Å of it. At 0 that N has one hole, and at +1 it's bonded to a neighbouring O, wherever the two then lie. A lone N with two holes, or one that is bonded to several O, wasn't searched. A single hole counts as trapped if two atoms have at least 0.45 of its spin in r²SCAN, by Hirshfeld's moments. r²SCAN tends to spread a hole, and to distort the film too little about it. It may find none where a hybrid would, and the hybrids' single points may bind one too weakly. That, or a missed form, would make the correlation energy U too low. A formation energy has the Fermi level at the same method's conduction edge, counts N from ½N₂ and O from ½O₂ at rest, and has Kumagai and Oba's correction for a charge's images. A level (q/q′) is the Fermi level at which those charges' lowest forms tie. Unless they say otherwise, levels are counted from the same method's conduction edge in the perfect cell, with its atoms at rest, so a positive one is in the band. The valence edge is that cell's highest filled level, and a level under it means that the holes would rather be in the band. Two charges' forms may lie at different places, and what is calculated from both then includes the energy of that move. A site that has no such form, as one that traps nothing, has no value. At 30 sites of ten such defects in three compositions, r²SCAN's search was repeated with up to twice the starts and other random shakes. Of their 55 forms, 51 kept their energy within 0.05 eV. The other four differed by 0.3 to 0.5 eV (20 to 35% of r²SCAN's mean gap), two each way, so a search can miss a lower form. In cells four times as large, relaxed again in r²SCAN at the lower cutoff and with no new search, 55 formation energies moved by 0.13 eV, and 39 levels by 0.12 (root mean squares; both about 9% of that gap). Those of charged added O, of two holes and of two trapped electrons moved by up to 0.5. At the same structures, 16 r²SCAN levels differed in VASP by 0.04 eV, and 47 formation energies by 0.08 (root mean squares; 3 and 6% of that gap). From each method's conduction edge, 27 two-electron levels of added O, and of N, F or Cl in an O's place, lay on average 0.60 eV higher in r²SCAN than in the RPA with G₀W₀'s edge, and 0.42 higher in HSE06 (20 and 14% of G₀W₀'s gap). DD-PBE0's and HISS's differed from the RPA's by 2 and 4% of it (root mean squares). No energy or level of this defect in an amorphous film was compared with a measurement, so those and their trends with composition are unchecked. In crystals, the enthalpies of making Zn₃N₂, GaN and InN from their metals' oxides and N₂, with O₂ given off, were compared with measured ones, at 298 K and with r²SCAN's harmonic modes. HSE06's were 8% too low (0.39 eV for each N; a root mean square), which misses our bar of 0.2 eV, DD-PBE0's 8%, r²SCAN's 6% and HISS's 3%. HSE06's changes between metals were off by 22% of the measured changes, within our bar of 50%. In crystalline ZnO, the (0/−1) level's depth under the conduction edge was compared with a measured optical threshold. HSE06's was 45% too shallow (0.95 eV), which misses our bar of 0.3 eV, r²SCAN's 72%, DD-PBE0's 30% and HISS's 27%, though a threshold can overstate a level's depth. There HSE06 puts most of the neutral form's hole on N, as is observed. The level's change between oxides is unchecked. HSE06's gap of amorphous InGaZnO₄ is 21% under measured ones, and DD-PBE0's and HISS's are 8 to 9% over."], "members": [{"member": "cell 1, site 102 (In2Ga2)", "r²SCAN": 1.04, "HSE06": 1.95, "DD-PBE0": 2.36, "HISS": 2.5, "HSE06, relaxed": 1.99}, {"member": "cell 1, site 148 (InGa2)", "r²SCAN": 1.07, "HSE06": 1.9, "DD-PBE0": 2.32, "HISS": 2.42, "HSE06, relaxed": 1.93}, {"member": "cell 2, site 144 (In3Ga)", "r²SCAN": 0.71, "HSE06": 1.65, "DD-PBE0": 2.06, "HISS": 2.27, "HSE06, relaxed": 1.7}, {"member": "cell 2, site 76 (InGa2)", "r²SCAN": 1.16, "HSE06": 1.97, "DD-PBE0": 2.39, "HISS": 2.46, "HSE06, relaxed": 2.01}, {"member": "cell 3, site 142 (InGa2)", "r²SCAN": 0.96, "HSE06": 1.82, "DD-PBE0": 2.23, "HISS": 2.29, "HSE06, relaxed": 1.83}, {"member": "cell 3, site 144 (In2Ga)", "r²SCAN": 0.9, "HSE06": 1.79, "DD-PBE0": 2.21, "HISS": 2.35, "HSE06, relaxed": 1.8}, {"member": "cell 4, site 122 (In3Ga)", "r²SCAN": 0.77, "HSE06": 1.62, "DD-PBE0": 2.04, "HISS": 2.23, "HSE06, relaxed": 1.61}, {"member": "cell 4, site 170 (In3)", "note": "One of its forms is shallow in r²SCAN.", "r²SCAN": 1.3, "HSE06": 2.2, "DD-PBE0": 2.61, "HISS": 2.78, "HSE06, relaxed": 2.18}, {"member": "cell 5, site 78 (In3Ga)", "r²SCAN": 0.81, "HSE06": 1.61, "DD-PBE0": 2.02, "HISS": 2.06, "HSE06, relaxed": 1.64}, {"member": "cell 5, site 89 (In4)", "r²SCAN": 0.35, "HSE06": 1.15, "DD-PBE0": 1.56, "HISS": 1.52, "HSE06, relaxed": 1.15}, {"member": "cell 6, site 169 (In3)", "r²SCAN": 1.16, "HSE06": 2.09, "DD-PBE0": 2.51, "HISS": 2.69, "HSE06, relaxed": 2.12}, {"member": "cell 6, site 172 (In3Ga)", "r²SCAN": 1.26, "HSE06": 2.05, "DD-PBE0": 2.46, "HISS": 2.51, "HSE06, relaxed": 2.07}, {"member": "cell 7, site 149 (In2Ga2)", "r²SCAN": 1.11, "HSE06": 2.0, "DD-PBE0": 2.42, "HISS": 2.56, "HSE06, relaxed": 2.03}, {"member": "cell 7, site 162 (In3Ga)", "note": "Its charges' forms lie 2.3 Å apart.", "r²SCAN": 0.78, "HSE06": 1.63, "DD-PBE0": 2.05, "HISS": 2.15, "HSE06, relaxed": 1.65}, {"member": "cell 8, site 176 (In4)", "r²SCAN": 1.02, "HSE06": 1.8, "DD-PBE0": 2.22, "HISS": 2.3, "HSE06, relaxed": 1.8}, {"member": "cell 8, site 91 (In3Ga)", "r²SCAN": 0.85, "HSE06": 1.69, "DD-PBE0": 2.1, "HISS": 2.21, "HSE06, relaxed": 1.68}], "agreement": {"margin": 0.05, "all methods": {"on_each_member's_sign": {"agree": 16, "disagree": 0}, "on_each_pair's_order": {"agree": 89, "disagree": 6, "too_close_to_tell": 25}}, "HSE06 against r²SCAN": {"on_each_member's_sign": {"agree": 16, "disagree": 0}, "on_each_pair's_order": {"agree": 96, "disagree": 0, "too_close_to_tell": 24}, "mean_difference": 0.854, "mean_absolute_difference_as_percent_of_the_mean_size": 89.6, "mean_absolute_difference_in_changes_between_members_as_percent_of_their_mean_size": 22.1}, "DD-PBE0 against r²SCAN": {"on_each_member's_sign": {"agree": 16, "disagree": 0}, "on_each_pair's_order": {"agree": 96, "disagree": 0, "too_close_to_tell": 24}, "mean_difference": 1.27, "mean_absolute_difference_as_percent_of_the_mean_size": 133.2, "mean_absolute_difference_in_changes_between_members_as_percent_of_their_mean_size": 22.0}, "HISS against r²SCAN": {"on_each_member's_sign": {"agree": 16, "disagree": 0}, "on_each_pair's_order": {"agree": 91, "disagree": 5, "too_close_to_tell": 24}, "mean_difference": 1.38, "mean_absolute_difference_as_percent_of_the_mean_size": 144.6, "mean_absolute_difference_in_changes_between_members_as_percent_of_their_mean_size": 47.8}, "HSE06, relaxed against r²SCAN": {"on_each_member's_sign": {"agree": 16, "disagree": 0}, "on_each_pair's_order": {"agree": 95, "disagree": 2, "too_close_to_tell": 23}, "mean_difference": 0.871, "mean_absolute_difference_as_percent_of_the_mean_size": 91.4, "mean_absolute_difference_in_changes_between_members_as_percent_of_their_mean_size": 25.4}}}, {"quantity": "the level (+1/0) over the valence edge, in eV", "methods_and_checks": ["Plane-wave PAW DFT in our DFT code, in periodic amorphous cells of about 72 metal atoms that a learned potential quenched and r²SCAN relaxed. r²SCAN found the structures, and the hybrids are single points there. DD-PBE0 has 1/ε∞ of exact exchange, and HISS is a double range-separated hybrid. Each site is an O that was chosen at random, apart from its cell's others. \"HSE06, relaxed\" is no single point, but has each structure converged again in HSE06. At each charge DFT relaxed starting structures about the site. Where a first round of those gave a form of the wanted sort, with an even number of electrons, a learned potential proposed more. The lowest form of that sort was taken, which needn't be the lowest in the cell. Where hops were searched, it then settled, step by step, into any lower minimum that it reaches with its charge kept, either over less than 0.2 eV or, if that minimum is no hop away, by a way no higher than its lowest hop. The film wasn't annealed about it. At −1 it's the ion N³⁻ at the chosen O's site, or within 2.5 Å of it. At 0 that N has one hole, and at +1 it's bonded to a neighbouring O, wherever the two then lie. A lone N with two holes, or one that is bonded to several O, wasn't searched. A single hole counts as trapped if two atoms have at least 0.45 of its spin in r²SCAN, by Hirshfeld's moments. r²SCAN tends to spread a hole, and to distort the film too little about it. It may find none where a hybrid would, and the hybrids' single points may bind one too weakly. That, or a missed form, would make the correlation energy U too low. A formation energy has the Fermi level at the same method's conduction edge, counts N from ½N₂ and O from ½O₂ at rest, and has Kumagai and Oba's correction for a charge's images. A level (q/q′) is the Fermi level at which those charges' lowest forms tie. Unless they say otherwise, levels are counted from the same method's conduction edge in the perfect cell, with its atoms at rest, so a positive one is in the band. The valence edge is that cell's highest filled level, and a level under it means that the holes would rather be in the band. Two charges' forms may lie at different places, and what is calculated from both then includes the energy of that move. A site that has no such form, as one that traps nothing, has no value. At 30 sites of ten such defects in three compositions, r²SCAN's search was repeated with up to twice the starts and other random shakes. Of their 55 forms, 51 kept their energy within 0.05 eV. The other four differed by 0.3 to 0.5 eV (20 to 35% of r²SCAN's mean gap), two each way, so a search can miss a lower form. In cells four times as large, relaxed again in r²SCAN at the lower cutoff and with no new search, 55 formation energies moved by 0.13 eV, and 39 levels by 0.12 (root mean squares; both about 9% of that gap). Those of charged added O, of two holes and of two trapped electrons moved by up to 0.5. At the same structures, 16 r²SCAN levels differed in VASP by 0.04 eV, and 47 formation energies by 0.08 (root mean squares; 3 and 6% of that gap). From each method's conduction edge, 27 two-electron levels of added O, and of N, F or Cl in an O's place, lay on average 0.60 eV higher in r²SCAN than in the RPA with G₀W₀'s edge, and 0.42 higher in HSE06 (20 and 14% of G₀W₀'s gap). DD-PBE0's and HISS's differed from the RPA's by 2 and 4% of it (root mean squares). No energy or level of this defect in an amorphous film was compared with a measurement, so those and their trends with composition are unchecked. In crystals, the enthalpies of making Zn₃N₂, GaN and InN from their metals' oxides and N₂, with O₂ given off, were compared with measured ones, at 298 K and with r²SCAN's harmonic modes. HSE06's were 8% too low (0.39 eV for each N; a root mean square), which misses our bar of 0.2 eV, DD-PBE0's 8%, r²SCAN's 6% and HISS's 3%. HSE06's changes between metals were off by 22% of the measured changes, within our bar of 50%. In crystalline ZnO, the (0/−1) level's depth under the conduction edge was compared with a measured optical threshold. HSE06's was 45% too shallow (0.95 eV), which misses our bar of 0.3 eV, r²SCAN's 72%, DD-PBE0's 30% and HISS's 27%, though a threshold can overstate a level's depth. There HSE06 puts most of the neutral form's hole on N, as is observed. The level's change between oxides is unchecked. HSE06's gap of amorphous InGaZnO₄ is 21% under measured ones, and DD-PBE0's and HISS's are 8 to 9% over."], "members": [{"member": "cell 1, site 102 (In2Ga2)", "r²SCAN": 1.24, "HSE06": 2.34, "DD-PBE0": 2.75, "HISS": 2.83, "HSE06, relaxed": 2.4}, {"member": "cell 1, site 148 (InGa2)", "r²SCAN": 1.3, "HSE06": 2.18, "DD-PBE0": 2.59, "HISS": 2.46, "HSE06, relaxed": 2.21}, {"member": "cell 2, site 144 (In3Ga)", "r²SCAN": 1.05, "HSE06": 2.31, "DD-PBE0": 2.73, "HISS": 3.02, "HSE06, relaxed": 2.33}, {"member": "cell 2, site 76 (InGa2)", "r²SCAN": 1.37, "HSE06": 2.4, "DD-PBE0": 2.8, "HISS": 2.79, "HSE06, relaxed": 2.39}, {"member": "cell 3, site 142 (InGa2)", "r²SCAN": 1.03, "HSE06": 1.97, "DD-PBE0": 2.36, "HISS": 2.16, "HSE06, relaxed": 1.99}, {"member": "cell 3, site 144 (In2Ga)", "r²SCAN": 0.86, "HSE06": 1.86, "DD-PBE0": 2.26, "HISS": 2.27, "HSE06, relaxed": 1.87}, {"member": "cell 4, site 122 (In3Ga)", "r²SCAN": 0.8, "HSE06": 1.74, "DD-PBE0": 2.15, "HISS": 2.16}, {"member": "cell 4, site 170 (In3)", "r²SCAN": 0.89, "HSE06": 1.85, "DD-PBE0": 2.26, "HISS": 2.24, "HSE06, relaxed": 1.83}, {"member": "cell 5, site 78 (In3Ga)", "r²SCAN": 1.05, "HSE06": 1.92, "DD-PBE0": 2.32, "HISS": 2.19, "HSE06, relaxed": 1.97}, {"member": "cell 5, site 89 (In4)", "r²SCAN": 0.27, "HSE06": 1.3, "DD-PBE0": 1.7, "HISS": 1.55, "HSE06, relaxed": 1.31}, {"member": "cell 6, site 169 (In3)", "r²SCAN": 1.2, "HSE06": 2.33, "DD-PBE0": 2.74, "HISS": 2.86, "HSE06, relaxed": 2.37}, {"member": "cell 6, site 172 (In3Ga)", "r²SCAN": 1.09, "HSE06": 2.01, "DD-PBE0": 2.42, "HISS": 2.39, "HSE06, relaxed": 2.04}, {"member": "cell 7, site 149 (In2Ga2)", "r²SCAN": 1.23, "HSE06": 2.27, "DD-PBE0": 2.68, "HISS": 2.72, "HSE06, relaxed": 2.31}, {"member": "cell 7, site 162 (In3Ga)", "note": "Its charges' forms lie 2.4 Å apart.", "r²SCAN": 0.79, "HSE06": 1.76, "DD-PBE0": 2.17, "HISS": 2.15, "HSE06, relaxed": 1.79}, {"member": "cell 8, site 176 (In4)", "r²SCAN": 0.67, "HSE06": 1.52, "DD-PBE0": 1.92, "HISS": 1.8, "HSE06, relaxed": 1.53}, {"member": "cell 8, site 91 (In3Ga)", "r²SCAN": 1.07, "HSE06": 2.12, "DD-PBE0": 2.54, "HISS": 2.67, "HSE06, relaxed": 2.12}], "agreement": {"margin": 0.05, "all methods": {"on_each_member's_sign": {"agree": 16, "disagree": 0}, "on_each_pair's_order": {"agree": 84, "disagree": 13, "too_close_to_tell": 23}}, "HSE06 against r²SCAN": {"on_each_member's_sign": {"agree": 16, "disagree": 0}, "on_each_pair's_order": {"agree": 98, "disagree": 4, "too_close_to_tell": 18}, "mean_difference": 0.998, "mean_absolute_difference_as_percent_of_the_mean_size": 100.4, "mean_absolute_difference_in_changes_between_members_as_percent_of_their_mean_size": 39.2}, "DD-PBE0 against r²SCAN": {"on_each_member's_sign": {"agree": 16, "disagree": 0}, "on_each_pair's_order": {"agree": 97, "disagree": 4, "too_close_to_tell": 19}, "mean_difference": 1.4, "mean_absolute_difference_as_percent_of_the_mean_size": 141.3, "mean_absolute_difference_in_changes_between_members_as_percent_of_their_mean_size": 40.7}, "HISS against r²SCAN": {"on_each_member's_sign": {"agree": 16, "disagree": 0}, "on_each_pair's_order": {"agree": 86, "disagree": 13, "too_close_to_tell": 21}, "mean_difference": 1.4, "mean_absolute_difference_as_percent_of_the_mean_size": 140.5, "mean_absolute_difference_in_changes_between_members_as_percent_of_their_mean_size": 82.9}, "HSE06, relaxed against r²SCAN": {"on_each_member's_sign": {"agree": 15, "disagree": 0}, "on_each_pair's_order": {"agree": 82, "disagree": 4, "too_close_to_tell": 19}, "mean_difference": 1.02, "mean_absolute_difference_as_percent_of_the_mean_size": 101.6, "mean_absolute_difference_in_changes_between_members_as_percent_of_their_mean_size": 41.4}}}, {"quantity": "the level (0/−1) over the valence edge, in eV", "methods_and_checks": ["Plane-wave PAW DFT in our DFT code, in periodic amorphous cells of about 72 metal atoms that a learned potential quenched and r²SCAN relaxed. r²SCAN found the structures, and the hybrids are single points there. DD-PBE0 has 1/ε∞ of exact exchange, and HISS is a double range-separated hybrid. Each site is an O that was chosen at random, apart from its cell's others. \"HSE06, relaxed\" is no single point, but has each structure converged again in HSE06. At each charge DFT relaxed starting structures about the site. Where a first round of those gave a form of the wanted sort, with an even number of electrons, a learned potential proposed more. The lowest form of that sort was taken, which needn't be the lowest in the cell. Where hops were searched, it then settled, step by step, into any lower minimum that it reaches with its charge kept, either over less than 0.2 eV or, if that minimum is no hop away, by a way no higher than its lowest hop. The film wasn't annealed about it. At −1 it's the ion N³⁻ at the chosen O's site, or within 2.5 Å of it. At 0 that N has one hole, and at +1 it's bonded to a neighbouring O, wherever the two then lie. A lone N with two holes, or one that is bonded to several O, wasn't searched. A single hole counts as trapped if two atoms have at least 0.45 of its spin in r²SCAN, by Hirshfeld's moments. r²SCAN tends to spread a hole, and to distort the film too little about it. It may find none where a hybrid would, and the hybrids' single points may bind one too weakly. That, or a missed form, would make the correlation energy U too low. A formation energy has the Fermi level at the same method's conduction edge, counts N from ½N₂ and O from ½O₂ at rest, and has Kumagai and Oba's correction for a charge's images. A level (q/q′) is the Fermi level at which those charges' lowest forms tie. Unless they say otherwise, levels are counted from the same method's conduction edge in the perfect cell, with its atoms at rest, so a positive one is in the band. The valence edge is that cell's highest filled level, and a level under it means that the holes would rather be in the band. Two charges' forms may lie at different places, and what is calculated from both then includes the energy of that move. A site that has no such form, as one that traps nothing, has no value. At 30 sites of ten such defects in three compositions, r²SCAN's search was repeated with up to twice the starts and other random shakes. Of their 55 forms, 51 kept their energy within 0.05 eV. The other four differed by 0.3 to 0.5 eV (20 to 35% of r²SCAN's mean gap), two each way, so a search can miss a lower form. In cells four times as large, relaxed again in r²SCAN at the lower cutoff and with no new search, 55 formation energies moved by 0.13 eV, and 39 levels by 0.12 (root mean squares; both about 9% of that gap). Those of charged added O, of two holes and of two trapped electrons moved by up to 0.5. At the same structures, 16 r²SCAN levels differed in VASP by 0.04 eV, and 47 formation energies by 0.08 (root mean squares; 3 and 6% of that gap). From each method's conduction edge, 27 two-electron levels of added O, and of N, F or Cl in an O's place, lay on average 0.60 eV higher in r²SCAN than in the RPA with G₀W₀'s edge, and 0.42 higher in HSE06 (20 and 14% of G₀W₀'s gap). DD-PBE0's and HISS's differed from the RPA's by 2 and 4% of it (root mean squares). No energy or level of this defect in an amorphous film was compared with a measurement, so those and their trends with composition are unchecked. In crystals, the enthalpies of making Zn₃N₂, GaN and InN from their metals' oxides and N₂, with O₂ given off, were compared with measured ones, at 298 K and with r²SCAN's harmonic modes. HSE06's were 8% too low (0.39 eV for each N; a root mean square), which misses our bar of 0.2 eV, DD-PBE0's 8%, r²SCAN's 6% and HISS's 3%. HSE06's changes between metals were off by 22% of the measured changes, within our bar of 50%. In crystalline ZnO, the (0/−1) level's depth under the conduction edge was compared with a measured optical threshold. HSE06's was 45% too shallow (0.95 eV), which misses our bar of 0.3 eV, r²SCAN's 72%, DD-PBE0's 30% and HISS's 27%, though a threshold can overstate a level's depth. There HSE06 puts most of the neutral form's hole on N, as is observed. The level's change between oxides is unchecked. HSE06's gap of amorphous InGaZnO₄ is 21% under measured ones, and DD-PBE0's and HISS's are 8 to 9% over."], "members": [{"member": "cell 1, site 102 (In2Ga2)", "r²SCAN": 0.85, "HSE06": 1.56, "DD-PBE0": 1.98, "HISS": 2.18, "HSE06, relaxed": 1.59}, {"member": "cell 1, site 148 (InGa2)", "r²SCAN": 0.84, "HSE06": 1.62, "DD-PBE0": 2.05, "HISS": 2.38, "HSE06, relaxed": 1.65}, {"member": "cell 2, site 144 (In3Ga)", "r²SCAN": 0.37, "HSE06": 0.98, "DD-PBE0": 1.4, "HISS": 1.53, "HSE06, relaxed": 1.07}, {"member": "cell 2, site 76 (InGa2)", "r²SCAN": 0.95, "HSE06": 1.54, "DD-PBE0": 1.97, "HISS": 2.14, "HSE06, relaxed": 1.62}, {"member": "cell 3, site 142 (InGa2)", "r²SCAN": 0.9, "HSE06": 1.68, "DD-PBE0": 2.1, "HISS": 2.41, "HSE06, relaxed": 1.68}, {"member": "cell 3, site 144 (In2Ga)", "r²SCAN": 0.95, "HSE06": 1.73, "DD-PBE0": 2.16, "HISS": 2.44, "HSE06, relaxed": 1.73}, {"member": "cell 4, site 122 (In3Ga)", "r²SCAN": 0.74, "HSE06": 1.51, "DD-PBE0": 1.94, "HISS": 2.3}, {"member": "cell 4, site 170 (In3)", "note": "One of its forms is shallow in r²SCAN.", "r²SCAN": 1.7, "HSE06": 2.54, "DD-PBE0": 2.97, "HISS": 3.32, "HSE06, relaxed": 2.53}, {"member": "cell 5, site 78 (In3Ga)", "r²SCAN": 0.58, "HSE06": 1.29, "DD-PBE0": 1.71, "HISS": 1.93, "HSE06, relaxed": 1.3}, {"member": "cell 5, site 89 (In4)", "r²SCAN": 0.43, "HSE06": 1.0, "DD-PBE0": 1.41, "HISS": 1.5, "HSE06, relaxed": 0.99}, {"member": "cell 6, site 169 (In3)", "r²SCAN": 1.12, "HSE06": 1.85, "DD-PBE0": 2.28, "HISS": 2.52, "HSE06, relaxed": 1.87}, {"member": "cell 6, site 172 (In3Ga)", "r²SCAN": 1.43, "HSE06": 2.09, "DD-PBE0": 2.5, "HISS": 2.62, "HSE06, relaxed": 2.09}, {"member": "cell 7, site 149 (In2Ga2)", "r²SCAN": 0.98, "HSE06": 1.73, "DD-PBE0": 2.15, "HISS": 2.41, "HSE06, relaxed": 1.75}, {"member": "cell 7, site 162 (In3Ga)", "r²SCAN": 0.77, "HSE06": 1.5, "DD-PBE0": 1.92, "HISS": 2.16, "HSE06, relaxed": 1.52}, {"member": "cell 8, site 176 (In4)", "r²SCAN": 1.37, "HSE06": 2.08, "DD-PBE0": 2.51, "HISS": 2.79, "HSE06, relaxed": 2.07}, {"member": "cell 8, site 91 (In3Ga)", "r²SCAN": 0.62, "HSE06": 1.26, "DD-PBE0": 1.67, "HISS": 1.75, "HSE06, relaxed": 1.24}], "agreement": {"margin": 0.05, "all methods": {"on_each_member's_sign": {"agree": 16, "disagree": 0}, "on_each_pair's_order": {"agree": 100, "disagree": 5, "too_close_to_tell": 15}}, "HSE06 against r²SCAN": {"on_each_member's_sign": {"agree": 16, "disagree": 0}, "on_each_pair's_order": {"agree": 103, "disagree": 1, "too_close_to_tell": 16}, "mean_difference": 0.71, "mean_absolute_difference_as_percent_of_the_mean_size": 77.8, "mean_absolute_difference_in_changes_between_members_as_percent_of_their_mean_size": 21.8}, "DD-PBE0 against r²SCAN": {"on_each_member's_sign": {"agree": 16, "disagree": 0}, "on_each_pair's_order": {"agree": 102, "disagree": 1, "too_close_to_tell": 17}, "mean_difference": 1.13, "mean_absolute_difference_as_percent_of_the_mean_size": 124.1, "mean_absolute_difference_in_changes_between_members_as_percent_of_their_mean_size": 23.1}, "HISS against r²SCAN": {"on_each_member's_sign": {"agree": 16, "disagree": 0}, "on_each_pair's_order": {"agree": 100, "disagree": 4, "too_close_to_tell": 16}, "mean_difference": 1.36, "mean_absolute_difference_as_percent_of_the_mean_size": 149.2, "mean_absolute_difference_in_changes_between_members_as_percent_of_their_mean_size": 48.3}, "HSE06, relaxed against r²SCAN": {"on_each_member's_sign": {"agree": 15, "disagree": 0}, "on_each_pair's_order": {"agree": 92, "disagree": 1, "too_close_to_tell": 12}, "mean_difference": 0.723, "mean_absolute_difference_as_percent_of_the_mean_size": 78.2, "mean_absolute_difference_in_changes_between_members_as_percent_of_their_mean_size": 19.9}}}, {"quantity": "the correlation energy U, which is the second electron's level less the first's, in eV", "methods_and_checks": ["Plane-wave PAW DFT in our DFT code, in periodic amorphous cells of about 72 metal atoms that a learned potential quenched and r²SCAN relaxed. r²SCAN found the structures, and the hybrids are single points there. DD-PBE0 has 1/ε∞ of exact exchange, and HISS is a double range-separated hybrid. Each site is an O that was chosen at random, apart from its cell's others. \"HSE06, relaxed\" is no single point, but has each structure converged again in HSE06. At each charge DFT relaxed starting structures about the site. Where a first round of those gave a form of the wanted sort, with an even number of electrons, a learned potential proposed more. The lowest form of that sort was taken, which needn't be the lowest in the cell. Where hops were searched, it then settled, step by step, into any lower minimum that it reaches with its charge kept, either over less than 0.2 eV or, if that minimum is no hop away, by a way no higher than its lowest hop. The film wasn't annealed about it. At −1 it's the ion N³⁻ at the chosen O's site, or within 2.5 Å of it. At 0 that N has one hole, and at +1 it's bonded to a neighbouring O, wherever the two then lie. A lone N with two holes, or one that is bonded to several O, wasn't searched. A single hole counts as trapped if two atoms have at least 0.45 of its spin in r²SCAN, by Hirshfeld's moments. r²SCAN tends to spread a hole, and to distort the film too little about it. It may find none where a hybrid would, and the hybrids' single points may bind one too weakly. That, or a missed form, would make the correlation energy U too low. A formation energy has the Fermi level at the same method's conduction edge, counts N from ½N₂ and O from ½O₂ at rest, and has Kumagai and Oba's correction for a charge's images. A level (q/q′) is the Fermi level at which those charges' lowest forms tie. Unless they say otherwise, levels are counted from the same method's conduction edge in the perfect cell, with its atoms at rest, so a positive one is in the band. The valence edge is that cell's highest filled level, and a level under it means that the holes would rather be in the band. Two charges' forms may lie at different places, and what is calculated from both then includes the energy of that move. A site that has no such form, as one that traps nothing, has no value. At 30 sites of ten such defects in three compositions, r²SCAN's search was repeated with up to twice the starts and other random shakes. Of their 55 forms, 51 kept their energy within 0.05 eV. The other four differed by 0.3 to 0.5 eV (20 to 35% of r²SCAN's mean gap), two each way, so a search can miss a lower form. In cells four times as large, relaxed again in r²SCAN at the lower cutoff and with no new search, 55 formation energies moved by 0.13 eV, and 39 levels by 0.12 (root mean squares; both about 9% of that gap). Those of charged added O, of two holes and of two trapped electrons moved by up to 0.5. At the same structures, 16 r²SCAN levels differed in VASP by 0.04 eV, and 47 formation energies by 0.08 (root mean squares; 3 and 6% of that gap). From each method's conduction edge, 27 two-electron levels of added O, and of N, F or Cl in an O's place, lay on average 0.60 eV higher in r²SCAN than in the RPA with G₀W₀'s edge, and 0.42 higher in HSE06 (20 and 14% of G₀W₀'s gap). DD-PBE0's and HISS's differed from the RPA's by 2 and 4% of it (root mean squares). No energy or level of this defect in an amorphous film was compared with a measurement, so those and their trends with composition are unchecked. In crystals, the enthalpies of making Zn₃N₂, GaN and InN from their metals' oxides and N₂, with O₂ given off, were compared with measured ones, at 298 K and with r²SCAN's harmonic modes. HSE06's were 8% too low (0.39 eV for each N; a root mean square), which misses our bar of 0.2 eV, DD-PBE0's 8%, r²SCAN's 6% and HISS's 3%. HSE06's changes between metals were off by 22% of the measured changes, within our bar of 50%. In crystalline ZnO, the (0/−1) level's depth under the conduction edge was compared with a measured optical threshold. HSE06's was 45% too shallow (0.95 eV), which misses our bar of 0.3 eV, r²SCAN's 72%, DD-PBE0's 30% and HISS's 27%, though a threshold can overstate a level's depth. There HSE06 puts most of the neutral form's hole on N, as is observed. The level's change between oxides is unchecked. HSE06's gap of amorphous InGaZnO₄ is 21% under measured ones, and DD-PBE0's and HISS's are 8 to 9% over."], "members": [{"member": "cell 1, site 102 (In2Ga2)", "r²SCAN": -0.39, "HSE06": -0.79, "DD-PBE0": -0.77, "HISS": -0.66, "HSE06, relaxed": -0.81}, {"member": "cell 1, site 148 (InGa2)", "r²SCAN": -0.46, "HSE06": -0.56, "DD-PBE0": -0.53, "HISS": -0.08, "HSE06, relaxed": -0.55}, {"member": "cell 2, site 144 (In3Ga)", "r²SCAN": -0.68, "HSE06": -1.33, "DD-PBE0": -1.33, "HISS": -1.49, "HSE06, relaxed": -1.26}, {"member": "cell 2, site 76 (InGa2)", "r²SCAN": -0.43, "HSE06": -0.86, "DD-PBE0": -0.83, "HISS": -0.65, "HSE06, relaxed": -0.77}, {"member": "cell 3, site 142 (InGa2)", "r²SCAN": -0.13, "HSE06": -0.29, "DD-PBE0": -0.26, "HISS": 0.25, "HSE06, relaxed": -0.3}, {"member": "cell 3, site 144 (In2Ga)", "r²SCAN": 0.09, "HSE06": -0.13, "DD-PBE0": -0.1, "HISS": 0.18, "HSE06, relaxed": -0.14}, {"member": "cell 4, site 122 (In3Ga)", "r²SCAN": -0.06, "HSE06": -0.24, "DD-PBE0": -0.21, "HISS": 0.14}, {"member": "cell 4, site 170 (In3)", "note": "One of its forms is shallow in r²SCAN.", "r²SCAN": 0.82, "HSE06": 0.69, "DD-PBE0": 0.71, "HISS": 1.08, "HSE06, relaxed": 0.7}, {"member": "cell 5, site 78 (In3Ga)", "r²SCAN": -0.46, "HSE06": -0.63, "DD-PBE0": -0.6, "HISS": -0.26, "HSE06, relaxed": -0.67}, {"member": "cell 5, site 89 (In4)", "r²SCAN": 0.16, "HSE06": -0.3, "DD-PBE0": -0.29, "HISS": -0.05, "HSE06, relaxed": -0.31}, {"member": "cell 6, site 169 (In3)", "r²SCAN": -0.09, "HSE06": -0.48, "DD-PBE0": -0.46, "HISS": -0.34, "HSE06, relaxed": -0.5}, {"member": "cell 6, site 172 (In3Ga)", "r²SCAN": 0.34, "HSE06": 0.07, "DD-PBE0": 0.08, "HISS": 0.23, "HSE06, relaxed": 0.04}, {"member": "cell 7, site 149 (In2Ga2)", "r²SCAN": -0.25, "HSE06": -0.55, "DD-PBE0": -0.53, "HISS": -0.31, "HSE06, relaxed": -0.56}, {"member": "cell 7, site 162 (In3Ga)", "note": "Its charges' forms lie up to 2.4 Å apart.", "r²SCAN": -0.02, "HSE06": -0.26, "DD-PBE0": -0.24, "HISS": 0.01, "HSE06, relaxed": -0.27}, {"member": "cell 8, site 176 (In4)", "r²SCAN": 0.7, "HSE06": 0.56, "DD-PBE0": 0.59, "HISS": 0.98, "HSE06, relaxed": 0.55}, {"member": "cell 8, site 91 (In3Ga)", "r²SCAN": -0.45, "HSE06": -0.85, "DD-PBE0": -0.87, "HISS": -0.92, "HSE06, relaxed": -0.88}], "agreement": {"margin": 0.05, "all methods": {"on_each_member's_sign": {"agree": 10, "disagree": 4, "too_close_to_tell": 2}, "on_each_pair's_order": {"agree": 92, "disagree": 12, "too_close_to_tell": 16}}, "HSE06 against r²SCAN": {"on_each_member's_sign": {"agree": 13, "disagree": 2, "too_close_to_tell": 1}, "on_each_pair's_order": {"agree": 101, "disagree": 4, "too_close_to_tell": 15}, "mean_difference": -0.29, "mean_absolute_difference_as_percent_of_the_mean_size": 83.9, "mean_absolute_difference_in_changes_between_members_as_percent_of_their_mean_size": 35.9}, "DD-PBE0 against r²SCAN": {"on_each_member's_sign": {"agree": 13, "disagree": 2, "too_close_to_tell": 1}, "on_each_pair's_order": {"agree": 101, "disagree": 4, "too_close_to_tell": 15}, "mean_difference": -0.271, "mean_absolute_difference_as_percent_of_the_mean_size": 78.3, "mean_absolute_difference_in_changes_between_members_as_percent_of_their_mean_size": 38.0}, "HISS against r²SCAN": {"on_each_member's_sign": {"agree": 12, "disagree": 2, "too_close_to_tell": 2}, "on_each_pair's_order": {"agree": 92, "disagree": 12, "too_close_to_tell": 16}, "mean_difference": -0.0362, "mean_absolute_difference_as_percent_of_the_mean_size": 76.3, "mean_absolute_difference_in_changes_between_members_as_percent_of_their_mean_size": 78.0}, "HSE06, relaxed against r²SCAN": {"on_each_member's_sign": {"agree": 11, "disagree": 2, "too_close_to_tell": 2}, "on_each_pair's_order": {"agree": 89, "disagree": 3, "too_close_to_tell": 13}, "mean_difference": -0.299, "mean_absolute_difference_as_percent_of_the_mean_size": 81.9, "mean_absolute_difference_in_changes_between_members_as_percent_of_their_mean_size": 33.4}}}, {"quantity": "the formation energy at charge +1, in eV", "methods_and_checks": ["Plane-wave PAW DFT in our DFT code, in periodic amorphous cells of about 72 metal atoms that a learned potential quenched and r²SCAN relaxed. r²SCAN found the structures, and the hybrids are single points there. DD-PBE0 has 1/ε∞ of exact exchange, and HISS is a double range-separated hybrid. Each site is an O that was chosen at random, apart from its cell's others. \"HSE06, relaxed\" is no single point, but has each structure converged again in HSE06. At each charge DFT relaxed starting structures about the site. Where a first round of those gave a form of the wanted sort, with an even number of electrons, a learned potential proposed more. The lowest form of that sort was taken, which needn't be the lowest in the cell. Where hops were searched, it then settled, step by step, into any lower minimum that it reaches with its charge kept, either over less than 0.2 eV or, if that minimum is no hop away, by a way no higher than its lowest hop. The film wasn't annealed about it. At −1 it's the ion N³⁻ at the chosen O's site, or within 2.5 Å of it. At 0 that N has one hole, and at +1 it's bonded to a neighbouring O, wherever the two then lie. A lone N with two holes, or one that is bonded to several O, wasn't searched. A single hole counts as trapped if two atoms have at least 0.45 of its spin in r²SCAN, by Hirshfeld's moments. r²SCAN tends to spread a hole, and to distort the film too little about it. It may find none where a hybrid would, and the hybrids' single points may bind one too weakly. That, or a missed form, would make the correlation energy U too low. A formation energy has the Fermi level at the same method's conduction edge, counts N from ½N₂ and O from ½O₂ at rest, and has Kumagai and Oba's correction for a charge's images. A level (q/q′) is the Fermi level at which those charges' lowest forms tie. Unless they say otherwise, levels are counted from the same method's conduction edge in the perfect cell, with its atoms at rest, so a positive one is in the band. The valence edge is that cell's highest filled level, and a level under it means that the holes would rather be in the band. Two charges' forms may lie at different places, and what is calculated from both then includes the energy of that move. A site that has no such form, as one that traps nothing, has no value. At 30 sites of ten such defects in three compositions, r²SCAN's search was repeated with up to twice the starts and other random shakes. Of their 55 forms, 51 kept their energy within 0.05 eV. The other four differed by 0.3 to 0.5 eV (20 to 35% of r²SCAN's mean gap), two each way, so a search can miss a lower form. In cells four times as large, relaxed again in r²SCAN at the lower cutoff and with no new search, 55 formation energies moved by 0.13 eV, and 39 levels by 0.12 (root mean squares; both about 9% of that gap). Those of charged added O, of two holes and of two trapped electrons moved by up to 0.5. At the same structures, 16 r²SCAN levels differed in VASP by 0.04 eV, and 47 formation energies by 0.08 (root mean squares; 3 and 6% of that gap). From each method's conduction edge, 27 two-electron levels of added O, and of N, F or Cl in an O's place, lay on average 0.60 eV higher in r²SCAN than in the RPA with G₀W₀'s edge, and 0.42 higher in HSE06 (20 and 14% of G₀W₀'s gap). DD-PBE0's and HISS's differed from the RPA's by 2 and 4% of it (root mean squares). No energy or level of this defect in an amorphous film was compared with a measurement, so those and their trends with composition are unchecked. In crystals, the enthalpies of making Zn₃N₂, GaN and InN from their metals' oxides and N₂, with O₂ given off, were compared with measured ones, at 298 K and with r²SCAN's harmonic modes. HSE06's were 8% too low (0.39 eV for each N; a root mean square), which misses our bar of 0.2 eV, DD-PBE0's 8%, r²SCAN's 6% and HISS's 3%. HSE06's changes between metals were off by 22% of the measured changes, within our bar of 50%. In crystalline ZnO, the (0/−1) level's depth under the conduction edge was compared with a measured optical threshold. HSE06's was 45% too shallow (0.95 eV), which misses our bar of 0.3 eV, r²SCAN's 72%, DD-PBE0's 30% and HISS's 27%, though a threshold can overstate a level's depth. There HSE06 puts most of the neutral form's hole on N, as is observed. The level's change between oxides is unchecked. HSE06's gap of amorphous InGaZnO₄ is 21% under measured ones, and DD-PBE0's and HISS's are 8 to 9% over."], "members": [{"member": "cell 1, site 102 (In2Ga2)", "r²SCAN": 4.71, "HSE06": 4.69, "DD-PBE0": 5.03, "HISS": 5.27, "HSE06, relaxed": 4.71}, {"member": "cell 1, site 148 (InGa2)", "r²SCAN": 4.41, "HSE06": 4.59, "DD-PBE0": 4.93, "HISS": 5.36, "HSE06, relaxed": 4.64}, {"member": "cell 2, site 144 (In3Ga)", "r²SCAN": 5.18, "HSE06": 4.96, "DD-PBE0": 5.29, "HISS": 5.31, "HSE06, relaxed": 5.03}, {"member": "cell 2, site 76 (InGa2)", "r²SCAN": 4.52, "HSE06": 4.58, "DD-PBE0": 4.92, "HISS": 5.27, "HSE06, relaxed": 4.65}, {"member": "cell 3, site 142 (InGa2)", "r²SCAN": 4.97, "HSE06": 5.07, "DD-PBE0": 5.42, "HISS": 5.86, "HSE06, relaxed": 5.1}, {"member": "cell 3, site 144 (In2Ga)", "r²SCAN": 4.84, "HSE06": 4.87, "DD-PBE0": 5.21, "HISS": 5.46, "HSE06, relaxed": 4.9}, {"member": "cell 4, site 122 (In3Ga)", "r²SCAN": 5.12, "HSE06": 5.09, "DD-PBE0": 5.42, "HISS": 5.54, "HSE06, relaxed": 5.13}, {"member": "cell 4, site 170 (In3)", "r²SCAN": 5.06, "HSE06": 5.03, "DD-PBE0": 5.37, "HISS": 5.62, "HSE06, relaxed": 5.1}, {"member": "cell 5, site 78 (In3Ga)", "r²SCAN": 5.02, "HSE06": 5.17, "DD-PBE0": 5.51, "HISS": 5.91, "HSE06, relaxed": 5.14}, {"member": "cell 5, site 89 (In4)", "r²SCAN": 5.92, "HSE06": 5.97, "DD-PBE0": 6.33, "HISS": 6.85, "HSE06, relaxed": 5.99}, {"member": "cell 6, site 169 (In3)", "r²SCAN": 4.86, "HSE06": 4.76, "DD-PBE0": 5.1, "HISS": 5.24, "HSE06, relaxed": 4.74}, {"member": "cell 6, site 172 (In3Ga)", "r²SCAN": 5.17, "HSE06": 5.28, "DD-PBE0": 5.62, "HISS": 5.94, "HSE06, relaxed": 5.28}, {"member": "cell 7, site 149 (In2Ga2)", "r²SCAN": 4.62, "HSE06": 4.66, "DD-PBE0": 4.99, "HISS": 5.27, "HSE06, relaxed": 4.67}, {"member": "cell 7, site 162 (In3Ga)", "r²SCAN": 5.46, "HSE06": 5.54, "DD-PBE0": 5.88, "HISS": 6.23, "HSE06, relaxed": 5.57}, {"member": "cell 8, site 176 (In4)", "r²SCAN": 5.24, "HSE06": 5.38, "DD-PBE0": 5.72, "HISS": 6.1, "HSE06, relaxed": 5.4}, {"member": "cell 8, site 91 (In3Ga)", "r²SCAN": 4.95, "HSE06": 4.91, "DD-PBE0": 5.25, "HISS": 5.44, "HSE06, relaxed": 4.94}], "agreement": {"margin": 0.05, "all methods": {"on_each_member's_sign": {"agree": 16, "disagree": 0}, "on_each_pair's_order": {"agree": 88, "disagree": 14, "too_close_to_tell": 18}}, "HSE06 against r²SCAN": {"on_each_member's_sign": {"agree": 16, "disagree": 0}, "on_each_pair's_order": {"agree": 103, "disagree": 5, "too_close_to_tell": 12}, "mean_difference": 0.0313, "mean_absolute_difference_as_percent_of_the_mean_size": 1.7, "mean_absolute_difference_in_changes_between_members_as_percent_of_their_mean_size": 28.1}, "DD-PBE0 against r²SCAN": {"on_each_member's_sign": {"agree": 16, "disagree": 0}, "on_each_pair's_order": {"agree": 102, "disagree": 5, "too_close_to_tell": 13}, "mean_difference": 0.371, "mean_absolute_difference_as_percent_of_the_mean_size": 7.4, "mean_absolute_difference_in_changes_between_members_as_percent_of_their_mean_size": 28.8}, "HISS against r²SCAN": {"on_each_member's_sign": {"agree": 16, "disagree": 0}, "on_each_pair's_order": {"agree": 88, "disagree": 14, "too_close_to_tell": 18}, "mean_difference": 0.664, "mean_absolute_difference_as_percent_of_the_mean_size": 13.3, "mean_absolute_difference_in_changes_between_members_as_percent_of_their_mean_size": 64.0}, "HSE06, relaxed against r²SCAN": {"on_each_member's_sign": {"agree": 16, "disagree": 0}, "on_each_pair's_order": {"agree": 100, "disagree": 4, "too_close_to_tell": 16}, "mean_difference": 0.0588, "mean_absolute_difference_as_percent_of_the_mean_size": 1.9, "mean_absolute_difference_in_changes_between_members_as_percent_of_their_mean_size": 26.8}}}, {"quantity": "the formation energy at charge 0, in eV", "methods_and_checks": ["Plane-wave PAW DFT in our DFT code, in periodic amorphous cells of about 72 metal atoms that a learned potential quenched and r²SCAN relaxed. r²SCAN found the structures, and the hybrids are single points there. DD-PBE0 has 1/ε∞ of exact exchange, and HISS is a double range-separated hybrid. Each site is an O that was chosen at random, apart from its cell's others. \"HSE06, relaxed\" is no single point, but has each structure converged again in HSE06. At each charge DFT relaxed starting structures about the site. Where a first round of those gave a form of the wanted sort, with an even number of electrons, a learned potential proposed more. The lowest form of that sort was taken, which needn't be the lowest in the cell. Where hops were searched, it then settled, step by step, into any lower minimum that it reaches with its charge kept, either over less than 0.2 eV or, if that minimum is no hop away, by a way no higher than its lowest hop. The film wasn't annealed about it. At −1 it's the ion N³⁻ at the chosen O's site, or within 2.5 Å of it. At 0 that N has one hole, and at +1 it's bonded to a neighbouring O, wherever the two then lie. A lone N with two holes, or one that is bonded to several O, wasn't searched. A single hole counts as trapped if two atoms have at least 0.45 of its spin in r²SCAN, by Hirshfeld's moments. r²SCAN tends to spread a hole, and to distort the film too little about it. It may find none where a hybrid would, and the hybrids' single points may bind one too weakly. That, or a missed form, would make the correlation energy U too low. A formation energy has the Fermi level at the same method's conduction edge, counts N from ½N₂ and O from ½O₂ at rest, and has Kumagai and Oba's correction for a charge's images. A level (q/q′) is the Fermi level at which those charges' lowest forms tie. Unless they say otherwise, levels are counted from the same method's conduction edge in the perfect cell, with its atoms at rest, so a positive one is in the band. The valence edge is that cell's highest filled level, and a level under it means that the holes would rather be in the band. Two charges' forms may lie at different places, and what is calculated from both then includes the energy of that move. A site that has no such form, as one that traps nothing, has no value. At 30 sites of ten such defects in three compositions, r²SCAN's search was repeated with up to twice the starts and other random shakes. Of their 55 forms, 51 kept their energy within 0.05 eV. The other four differed by 0.3 to 0.5 eV (20 to 35% of r²SCAN's mean gap), two each way, so a search can miss a lower form. In cells four times as large, relaxed again in r²SCAN at the lower cutoff and with no new search, 55 formation energies moved by 0.13 eV, and 39 levels by 0.12 (root mean squares; both about 9% of that gap). Those of charged added O, of two holes and of two trapped electrons moved by up to 0.5. At the same structures, 16 r²SCAN levels differed in VASP by 0.04 eV, and 47 formation energies by 0.08 (root mean squares; 3 and 6% of that gap). From each method's conduction edge, 27 two-electron levels of added O, and of N, F or Cl in an O's place, lay on average 0.60 eV higher in r²SCAN than in the RPA with G₀W₀'s edge, and 0.42 higher in HSE06 (20 and 14% of G₀W₀'s gap). DD-PBE0's and HISS's differed from the RPA's by 2 and 4% of it (root mean squares). No energy or level of this defect in an amorphous film was compared with a measurement, so those and their trends with composition are unchecked. In crystals, the enthalpies of making Zn₃N₂, GaN and InN from their metals' oxides and N₂, with O₂ given off, were compared with measured ones, at 298 K and with r²SCAN's harmonic modes. HSE06's were 8% too low (0.39 eV for each N; a root mean square), which misses our bar of 0.2 eV, DD-PBE0's 8%, r²SCAN's 6% and HISS's 3%. HSE06's changes between metals were off by 22% of the measured changes, within our bar of 50%. In crystalline ZnO, the (0/−1) level's depth under the conduction edge was compared with a measured optical threshold. HSE06's was 45% too shallow (0.95 eV), which misses our bar of 0.3 eV, r²SCAN's 72%, DD-PBE0's 30% and HISS's 27%, though a threshold can overstate a level's depth. There HSE06 puts most of the neutral form's hole on N, as is observed. The level's change between oxides is unchecked. HSE06's gap of amorphous InGaZnO₄ is 21% under measured ones, and DD-PBE0's and HISS's are 8 to 9% over."], "members": [{"member": "cell 1, site 102 (In2Ga2)", "note": "Its own metals are InGa2.", "r²SCAN": 4.69, "HSE06": 4.77, "DD-PBE0": 4.77, "HISS": 4.88, "HSE06, relaxed": 4.77}, {"member": "cell 1, site 148 (InGa2)", "r²SCAN": 4.46, "HSE06": 4.51, "DD-PBE0": 4.52, "HISS": 4.59, "HSE06, relaxed": 4.52}, {"member": "cell 2, site 144 (In3Ga)", "r²SCAN": 4.92, "HSE06": 4.99, "DD-PBE0": 5.0, "HISS": 5.12, "HSE06, relaxed": 4.97}, {"member": "cell 2, site 76 (InGa2)", "r²SCAN": 4.58, "HSE06": 4.7, "DD-PBE0": 4.71, "HISS": 4.85, "HSE06, relaxed": 4.65}, {"member": "cell 3, site 142 (InGa2)", "r²SCAN": 4.72, "HSE06": 4.78, "DD-PBE0": 4.78, "HISS": 4.83, "HSE06, relaxed": 4.78}, {"member": "cell 3, site 144 (In2Ga)", "r²SCAN": 4.42, "HSE06": 4.47, "DD-PBE0": 4.47, "HISS": 4.53, "HSE06, relaxed": 4.47}, {"member": "cell 4, site 122 (In3Ga)", "note": "Its own metals are In2Ga.", "r²SCAN": 4.62, "HSE06": 4.58, "DD-PBE0": 4.58, "HISS": 4.51}, {"member": "cell 4, site 170 (In3)", "r²SCAN": 4.65, "HSE06": 4.63, "DD-PBE0": 4.64, "HISS": 4.67, "HSE06, relaxed": 4.63}, {"member": "cell 5, site 78 (In3Ga)", "note": "Its own metals are In2Ga.", "r²SCAN": 4.83, "HSE06": 4.88, "DD-PBE0": 4.89, "HISS": 4.95, "HSE06, relaxed": 4.88}, {"member": "cell 5, site 89 (In4)", "r²SCAN": 4.94, "HSE06": 5.06, "DD-PBE0": 5.08, "HISS": 5.26, "HSE06, relaxed": 5.06}, {"member": "cell 6, site 169 (In3)", "r²SCAN": 4.68, "HSE06": 4.72, "DD-PBE0": 4.73, "HISS": 4.82, "HSE06, relaxed": 4.7}, {"member": "cell 6, site 172 (In3Ga)", "r²SCAN": 4.87, "HSE06": 4.92, "DD-PBE0": 4.93, "HISS": 5.05, "HSE06, relaxed": 4.92}, {"member": "cell 7, site 149 (In2Ga2)", "note": "Its own metals are InGa2.", "r²SCAN": 4.59, "HSE06": 4.65, "DD-PBE0": 4.66, "HISS": 4.73, "HSE06, relaxed": 4.65}, {"member": "cell 7, site 162 (In3Ga)", "r²SCAN": 4.98, "HSE06": 5.02, "DD-PBE0": 5.03, "HISS": 5.13, "HSE06, relaxed": 5.02}, {"member": "cell 8, site 176 (In4)", "note": "Its own metals are In3.", "r²SCAN": 4.59, "HSE06": 4.6, "DD-PBE0": 4.61, "HISS": 4.68, "HSE06, relaxed": 4.61}, {"member": "cell 8, site 91 (In3Ga)", "r²SCAN": 4.7, "HSE06": 4.74, "DD-PBE0": 4.76, "HISS": 4.89, "HSE06, relaxed": 4.73}], "agreement": {"margin": 0.05, "all methods": {"on_each_member's_sign": {"agree": 16, "disagree": 0}, "on_each_pair's_order": {"agree": 88, "disagree": 3, "too_close_to_tell": 29}}, "HSE06 against r²SCAN": {"on_each_member's_sign": {"agree": 16, "disagree": 0}, "on_each_pair's_order": {"agree": 93, "disagree": 1, "too_close_to_tell": 26}, "mean_difference": 0.0487, "mean_absolute_difference_as_percent_of_the_mean_size": 1.2, "mean_absolute_difference_in_changes_between_members_as_percent_of_their_mean_size": 23.7}, "DD-PBE0 against r²SCAN": {"on_each_member's_sign": {"agree": 16, "disagree": 0}, "on_each_pair's_order": {"agree": 93, "disagree": 1, "too_close_to_tell": 26}, "mean_difference": 0.0575, "mean_absolute_difference_as_percent_of_the_mean_size": 1.4, "mean_absolute_difference_in_changes_between_members_as_percent_of_their_mean_size": 24.3}, "HISS against r²SCAN": {"on_each_member's_sign": {"agree": 16, "disagree": 0}, "on_each_pair's_order": {"agree": 89, "disagree": 3, "too_close_to_tell": 28}, "mean_difference": 0.141, "mean_absolute_difference_as_percent_of_the_mean_size": 3.3, "mean_absolute_difference_in_changes_between_members_as_percent_of_their_mean_size": 54.0}, "HSE06, relaxed against r²SCAN": {"on_each_member's_sign": {"agree": 15, "disagree": 0}, "on_each_pair's_order": {"agree": 82, "disagree": 0, "too_close_to_tell": 23}, "mean_difference": 0.0493, "mean_absolute_difference_as_percent_of_the_mean_size": 1.1, "mean_absolute_difference_in_changes_between_members_as_percent_of_their_mean_size": 17.0}}}, {"quantity": "the formation energy at charge −1, in eV", "methods_and_checks": ["Plane-wave PAW DFT in our DFT code, in periodic amorphous cells of about 72 metal atoms that a learned potential quenched and r²SCAN relaxed. r²SCAN found the structures, and the hybrids are single points there. DD-PBE0 has 1/ε∞ of exact exchange, and HISS is a double range-separated hybrid. Each site is an O that was chosen at random, apart from its cell's others. \"HSE06, relaxed\" is no single point, but has each structure converged again in HSE06. At each charge DFT relaxed starting structures about the site. Where a first round of those gave a form of the wanted sort, with an even number of electrons, a learned potential proposed more. The lowest form of that sort was taken, which needn't be the lowest in the cell. Where hops were searched, it then settled, step by step, into any lower minimum that it reaches with its charge kept, either over less than 0.2 eV or, if that minimum is no hop away, by a way no higher than its lowest hop. The film wasn't annealed about it. At −1 it's the ion N³⁻ at the chosen O's site, or within 2.5 Å of it. At 0 that N has one hole, and at +1 it's bonded to a neighbouring O, wherever the two then lie. A lone N with two holes, or one that is bonded to several O, wasn't searched. A single hole counts as trapped if two atoms have at least 0.45 of its spin in r²SCAN, by Hirshfeld's moments. r²SCAN tends to spread a hole, and to distort the film too little about it. It may find none where a hybrid would, and the hybrids' single points may bind one too weakly. That, or a missed form, would make the correlation energy U too low. A formation energy has the Fermi level at the same method's conduction edge, counts N from ½N₂ and O from ½O₂ at rest, and has Kumagai and Oba's correction for a charge's images. A level (q/q′) is the Fermi level at which those charges' lowest forms tie. Unless they say otherwise, levels are counted from the same method's conduction edge in the perfect cell, with its atoms at rest, so a positive one is in the band. The valence edge is that cell's highest filled level, and a level under it means that the holes would rather be in the band. Two charges' forms may lie at different places, and what is calculated from both then includes the energy of that move. A site that has no such form, as one that traps nothing, has no value. At 30 sites of ten such defects in three compositions, r²SCAN's search was repeated with up to twice the starts and other random shakes. Of their 55 forms, 51 kept their energy within 0.05 eV. The other four differed by 0.3 to 0.5 eV (20 to 35% of r²SCAN's mean gap), two each way, so a search can miss a lower form. In cells four times as large, relaxed again in r²SCAN at the lower cutoff and with no new search, 55 formation energies moved by 0.13 eV, and 39 levels by 0.12 (root mean squares; both about 9% of that gap). Those of charged added O, of two holes and of two trapped electrons moved by up to 0.5. At the same structures, 16 r²SCAN levels differed in VASP by 0.04 eV, and 47 formation energies by 0.08 (root mean squares; 3 and 6% of that gap). From each method's conduction edge, 27 two-electron levels of added O, and of N, F or Cl in an O's place, lay on average 0.60 eV higher in r²SCAN than in the RPA with G₀W₀'s edge, and 0.42 higher in HSE06 (20 and 14% of G₀W₀'s gap). DD-PBE0's and HISS's differed from the RPA's by 2 and 4% of it (root mean squares). No energy or level of this defect in an amorphous film was compared with a measurement, so those and their trends with composition are unchecked. In crystals, the enthalpies of making Zn₃N₂, GaN and InN from their metals' oxides and N₂, with O₂ given off, were compared with measured ones, at 298 K and with r²SCAN's harmonic modes. HSE06's were 8% too low (0.39 eV for each N; a root mean square), which misses our bar of 0.2 eV, DD-PBE0's 8%, r²SCAN's 6% and HISS's 3%. HSE06's changes between metals were off by 22% of the measured changes, within our bar of 50%. In crystalline ZnO, the (0/−1) level's depth under the conduction edge was compared with a measured optical threshold. HSE06's was 45% too shallow (0.95 eV), which misses our bar of 0.3 eV, r²SCAN's 72%, DD-PBE0's 30% and HISS's 27%, though a threshold can overstate a level's depth. There HSE06 puts most of the neutral form's hole on N, as is observed. The level's change between oxides is unchecked. HSE06's gap of amorphous InGaZnO₄ is 21% under measured ones, and DD-PBE0's and HISS's are 8 to 9% over."], "members": [{"member": "cell 1, site 102 (In2Ga2)", "r²SCAN": 4.28, "HSE06": 4.06, "DD-PBE0": 3.75, "HISS": 3.84, "HSE06, relaxed": 4.03}, {"member": "cell 1, site 148 (InGa2)", "note": "Its own metals are In2Ga2.", "r²SCAN": 4.04, "HSE06": 3.87, "DD-PBE0": 3.57, "HISS": 3.75, "HSE06, relaxed": 3.84}, {"member": "cell 2, site 144 (In3Ga)", "r²SCAN": 3.98, "HSE06": 3.7, "DD-PBE0": 3.39, "HISS": 3.43, "HSE06, relaxed": 3.65}, {"member": "cell 2, site 76 (InGa2)", "note": "Its own metals are InGa3.", "r²SCAN": 4.22, "HSE06": 3.96, "DD-PBE0": 3.66, "HISS": 3.77, "HSE06, relaxed": 3.88}, {"member": "cell 3, site 142 (InGa2)", "r²SCAN": 4.33, "HSE06": 4.19, "DD-PBE0": 3.88, "HISS": 4.03, "HSE06, relaxed": 4.15}, {"member": "cell 3, site 144 (In2Ga)", "note": "Its own metals are In3Ga.", "r²SCAN": 4.09, "HSE06": 3.93, "DD-PBE0": 3.62, "HISS": 3.77, "HSE06, relaxed": 3.89}, {"member": "cell 4, site 122 (In3Ga)", "r²SCAN": 4.07, "HSE06": 3.83, "DD-PBE0": 3.53, "HISS": 3.63, "HSE06, relaxed": 3.77}, {"member": "cell 4, site 170 (In3)", "note": "One of its forms is shallow in r²SCAN.", "r²SCAN": 5.06, "HSE06": 4.92, "DD-PBE0": 4.62, "HISS": 4.8, "HSE06, relaxed": 4.86}, {"member": "cell 5, site 78 (In3Ga)", "r²SCAN": 4.17, "HSE06": 3.96, "DD-PBE0": 3.65, "HISS": 3.74, "HSE06, relaxed": 3.94}, {"member": "cell 5, site 89 (In4)", "r²SCAN": 4.13, "HSE06": 3.85, "DD-PBE0": 3.55, "HISS": 3.61, "HSE06, relaxed": 3.81}, {"member": "cell 6, site 169 (In3)", "note": "Its own metals are In4.", "r²SCAN": 4.41, "HSE06": 4.2, "DD-PBE0": 3.9, "HISS": 4.05, "HSE06, relaxed": 4.16}, {"member": "cell 6, site 172 (In3Ga)", "r²SCAN": 4.91, "HSE06": 4.64, "DD-PBE0": 4.33, "HISS": 4.38, "HSE06, relaxed": 4.6}, {"member": "cell 7, site 149 (In2Ga2)", "r²SCAN": 4.3, "HSE06": 4.11, "DD-PBE0": 3.8, "HISS": 3.89, "HSE06, relaxed": 4.06}, {"member": "cell 7, site 162 (In3Ga)", "note": "Its own metals are In4Ga.", "r²SCAN": 4.49, "HSE06": 4.24, "DD-PBE0": 3.94, "HISS": 4.04, "HSE06, relaxed": 4.2}, {"member": "cell 8, site 176 (In4)", "note": "Its own metals are In4Ga.", "r²SCAN": 4.64, "HSE06": 4.39, "DD-PBE0": 4.09, "HISS": 4.24, "HSE06, relaxed": 4.36}, {"member": "cell 8, site 91 (In3Ga)", "r²SCAN": 3.99, "HSE06": 3.71, "DD-PBE0": 3.4, "HISS": 3.42, "HSE06, relaxed": 3.65}], "agreement": {"margin": 0.05, "all methods": {"on_each_member's_sign": {"agree": 16, "disagree": 0}, "on_each_pair's_order": {"agree": 100, "disagree": 1, "too_close_to_tell": 19}}, "HSE06 against r²SCAN": {"on_each_member's_sign": {"agree": 16, "disagree": 0}, "on_each_pair's_order": {"agree": 102, "disagree": 0, "too_close_to_tell": 18}, "mean_difference": -0.222, "mean_absolute_difference_as_percent_of_the_mean_size": 5.1, "mean_absolute_difference_in_changes_between_members_as_percent_of_their_mean_size": 16.5}, "DD-PBE0 against r²SCAN": {"on_each_member's_sign": {"agree": 16, "disagree": 0}, "on_each_pair's_order": {"agree": 103, "disagree": 0, "too_close_to_tell": 17}, "mean_difference": -0.527, "mean_absolute_difference_as_percent_of_the_mean_size": 12.2, "mean_absolute_difference_in_changes_between_members_as_percent_of_their_mean_size": 16.6}, "HISS against r²SCAN": {"on_each_member's_sign": {"agree": 16, "disagree": 0}, "on_each_pair's_order": {"agree": 100, "disagree": 1, "too_close_to_tell": 19}, "mean_difference": -0.42, "mean_absolute_difference_as_percent_of_the_mean_size": 9.7, "mean_absolute_difference_in_changes_between_members_as_percent_of_their_mean_size": 31.6}, "HSE06, relaxed against r²SCAN": {"on_each_member's_sign": {"agree": 16, "disagree": 0}, "on_each_pair's_order": {"agree": 101, "disagree": 0, "too_close_to_tell": 19}, "mean_difference": -0.266, "mean_absolute_difference_as_percent_of_the_mean_size": 6.2, "mean_absolute_difference_in_changes_between_members_as_percent_of_their_mean_size": 18.3}}}, {"quantity": "the energy of filling the same site's vacancy from ½N₂, from charge 0 to −1, with electrons at the conduction edge, in eV", "methods_and_checks": ["Plane-wave PAW DFT in our DFT code, in periodic amorphous cells of about 72 metal atoms that a learned potential quenched and r²SCAN relaxed. r²SCAN found the structures, and the hybrids are single points there. DD-PBE0 has 1/ε∞ of exact exchange, and HISS is a double range-separated hybrid. Each site is an O that was chosen at random, apart from its cell's others. \"HSE06, relaxed\" is no single point, but has each structure converged again in HSE06. At each charge DFT relaxed starting structures about the site. Where a first round of those gave a form of the wanted sort, with an even number of electrons, a learned potential proposed more. The lowest form of that sort was taken, which needn't be the lowest in the cell. Where hops were searched, it then settled, step by step, into any lower minimum that it reaches with its charge kept, either over less than 0.2 eV or, if that minimum is no hop away, by a way no higher than its lowest hop. The film wasn't annealed about it. At −1 it's the ion N³⁻ at the chosen O's site, or within 2.5 Å of it. At 0 that N has one hole, and at +1 it's bonded to a neighbouring O, wherever the two then lie. A lone N with two holes, or one that is bonded to several O, wasn't searched. A single hole counts as trapped if two atoms have at least 0.45 of its spin in r²SCAN, by Hirshfeld's moments. r²SCAN tends to spread a hole, and to distort the film too little about it. It may find none where a hybrid would, and the hybrids' single points may bind one too weakly. That, or a missed form, would make the correlation energy U too low. A formation energy has the Fermi level at the same method's conduction edge, counts N from ½N₂ and O from ½O₂ at rest, and has Kumagai and Oba's correction for a charge's images. A level (q/q′) is the Fermi level at which those charges' lowest forms tie. Unless they say otherwise, levels are counted from the same method's conduction edge in the perfect cell, with its atoms at rest, so a positive one is in the band. The valence edge is that cell's highest filled level, and a level under it means that the holes would rather be in the band. Two charges' forms may lie at different places, and what is calculated from both then includes the energy of that move. A site that has no such form, as one that traps nothing, has no value. At 30 sites of ten such defects in three compositions, r²SCAN's search was repeated with up to twice the starts and other random shakes. Of their 55 forms, 51 kept their energy within 0.05 eV. The other four differed by 0.3 to 0.5 eV (20 to 35% of r²SCAN's mean gap), two each way, so a search can miss a lower form. In cells four times as large, relaxed again in r²SCAN at the lower cutoff and with no new search, 55 formation energies moved by 0.13 eV, and 39 levels by 0.12 (root mean squares; both about 9% of that gap). Those of charged added O, of two holes and of two trapped electrons moved by up to 0.5. At the same structures, 16 r²SCAN levels differed in VASP by 0.04 eV, and 47 formation energies by 0.08 (root mean squares; 3 and 6% of that gap). From each method's conduction edge, 27 two-electron levels of added O, and of N, F or Cl in an O's place, lay on average 0.60 eV higher in r²SCAN than in the RPA with G₀W₀'s edge, and 0.42 higher in HSE06 (20 and 14% of G₀W₀'s gap). DD-PBE0's and HISS's differed from the RPA's by 2 and 4% of it (root mean squares). No energy or level of this defect in an amorphous film was compared with a measurement, so those and their trends with composition are unchecked. In crystals, the enthalpies of making Zn₃N₂, GaN and InN from their metals' oxides and N₂, with O₂ given off, were compared with measured ones, at 298 K and with r²SCAN's harmonic modes. HSE06's were 8% too low (0.39 eV for each N; a root mean square), which misses our bar of 0.2 eV, DD-PBE0's 8%, r²SCAN's 6% and HISS's 3%. HSE06's changes between metals were off by 22% of the measured changes, within our bar of 50%. In crystalline ZnO, the (0/−1) level's depth under the conduction edge was compared with a measured optical threshold. HSE06's was 45% too shallow (0.95 eV), which misses our bar of 0.3 eV, r²SCAN's 72%, DD-PBE0's 30% and HISS's 27%, though a threshold can overstate a level's depth. There HSE06 puts most of the neutral form's hole on N, as is observed. The level's change between oxides is unchecked. HSE06's gap of amorphous InGaZnO₄ is 21% under measured ones, and DD-PBE0's and HISS's are 8 to 9% over."], "members": [{"member": "cell 1, site 102 (In2Ga2)", "note": "The bare vacancy is shallow in r²SCAN.", "r²SCAN": 0.13, "HSE06": 0.09, "DD-PBE0": -0.25, "HISS": -0.61, "HSE06, relaxed": 0.06}, {"member": "cell 1, site 148 (InGa2)", "r²SCAN": 0.77, "HSE06": 0.77, "DD-PBE0": 0.45, "HISS": 0.18, "HSE06, relaxed": 0.75}, {"member": "cell 2, site 144 (In3Ga)", "note": "The bare vacancy is shallow in r²SCAN.", "r²SCAN": 0.12, "HSE06": -0.16, "DD-PBE0": -0.52, "HISS": -1.2, "HSE06, relaxed": -0.21}, {"member": "cell 2, site 76 (InGa2)", "r²SCAN": 0.76, "HSE06": 0.68, "DD-PBE0": 0.35, "HISS": 0.02, "HSE06, relaxed": 0.68}, {"member": "cell 3, site 142 (InGa2)", "r²SCAN": 0.25, "HSE06": 0.2, "DD-PBE0": -0.13, "HISS": -0.48, "HSE06, relaxed": 0.16}, {"member": "cell 3, site 144 (In2Ga)", "r²SCAN": 0.35, "HSE06": 0.52, "DD-PBE0": 0.19, "HISS": 0.1, "HSE06, relaxed": 0.47}, {"member": "cell 4, site 122 (In3Ga)", "r²SCAN": 0.14, "HSE06": 0.19, "DD-PBE0": -0.14, "HISS": -0.47, "HSE06, relaxed": 0.14}, {"member": "cell 4, site 170 (In3)", "note": "The bare vacancy is shallow in r²SCAN.", "r²SCAN": 1.67, "HSE06": 1.72, "DD-PBE0": 1.38, "HISS": 1.06}, {"member": "cell 5, site 78 (In3Ga)", "note": "The bare vacancy is shallow in r²SCAN.", "r²SCAN": 1.04, "HSE06": 0.95, "DD-PBE0": 0.6, "HISS": 0.13, "HSE06, relaxed": 0.95}, {"member": "cell 5, site 89 (In4)", "r²SCAN": -0.1, "HSE06": -0.14, "DD-PBE0": -0.48, "HISS": -0.89, "HSE06, relaxed": -0.18}, {"member": "cell 6, site 169 (In3)", "r²SCAN": 0.83, "HSE06": 0.94, "DD-PBE0": 0.61, "HISS": 0.41, "HSE06, relaxed": 0.9}, {"member": "cell 7, site 149 (In2Ga2)", "note": "The bare vacancy is shallow in r²SCAN.", "r²SCAN": 0.51, "HSE06": 0.34, "DD-PBE0": -0.05, "HISS": -0.62}, {"member": "cell 7, site 162 (In3Ga)", "note": "The bare vacancy is shallow in r²SCAN.", "r²SCAN": 0.8, "HSE06": 0.69, "DD-PBE0": 0.33, "HISS": -0.16, "HSE06, relaxed": 0.71}, {"member": "cell 8, site 176 (In4)", "note": "The bare vacancy is shallow in r²SCAN.", "r²SCAN": 0.92, "HSE06": 0.94, "DD-PBE0": 0.6, "HISS": 0.31, "HSE06, relaxed": 0.92}], "agreement": {"margin": 0.05, "all methods": {"on_each_member's_sign": {"agree": 7, "disagree": 6, "too_close_to_tell": 1}, "on_each_pair's_order": {"agree": 71, "disagree": 9, "too_close_to_tell": 11}}, "HSE06 against r²SCAN": {"on_each_member's_sign": {"agree": 13, "disagree": 1}, "on_each_pair's_order": {"agree": 78, "disagree": 1, "too_close_to_tell": 12}, "mean_difference": -0.0329, "mean_absolute_difference_as_percent_of_the_mean_size": 15.0, "mean_absolute_difference_in_changes_between_members_as_percent_of_their_mean_size": 24.3}, "DD-PBE0 against r²SCAN": {"on_each_member's_sign": {"agree": 9, "disagree": 4, "too_close_to_tell": 1}, "on_each_pair's_order": {"agree": 78, "disagree": 1, "too_close_to_tell": 12}, "mean_difference": -0.375, "mean_absolute_difference_as_percent_of_the_mean_size": 62.6, "mean_absolute_difference_in_changes_between_members_as_percent_of_their_mean_size": 27.1}, "HISS against r²SCAN": {"on_each_member's_sign": {"agree": 7, "disagree": 6, "too_close_to_tell": 1}, "on_each_pair's_order": {"agree": 71, "disagree": 9, "too_close_to_tell": 11}, "mean_difference": -0.744, "mean_absolute_difference_as_percent_of_the_mean_size": 124.1, "mean_absolute_difference_in_changes_between_members_as_percent_of_their_mean_size": 57.7}, "HSE06, relaxed against r²SCAN": {"on_each_member's_sign": {"agree": 11, "disagree": 1}, "on_each_pair's_order": {"agree": 54, "disagree": 0, "too_close_to_tell": 12}, "mean_difference": -0.055, "mean_absolute_difference_as_percent_of_the_mean_size": 16.7, "mean_absolute_difference_in_changes_between_members_as_percent_of_their_mean_size": 25.6}}}, {"quantity": "the energy of filling the same site's vacancy from ½N₂, from charge +2 to −1, with electrons at the conduction edge, in eV", "methods_and_checks": ["Plane-wave PAW DFT in our DFT code, in periodic amorphous cells of about 72 metal atoms that a learned potential quenched and r²SCAN relaxed. r²SCAN found the structures, and the hybrids are single points there. DD-PBE0 has 1/ε∞ of exact exchange, and HISS is a double range-separated hybrid. Each site is an O that was chosen at random, apart from its cell's others. \"HSE06, relaxed\" is no single point, but has each structure converged again in HSE06. At each charge DFT relaxed starting structures about the site. Where a first round of those gave a form of the wanted sort, with an even number of electrons, a learned potential proposed more. The lowest form of that sort was taken, which needn't be the lowest in the cell. Where hops were searched, it then settled, step by step, into any lower minimum that it reaches with its charge kept, either over less than 0.2 eV or, if that minimum is no hop away, by a way no higher than its lowest hop. The film wasn't annealed about it. At −1 it's the ion N³⁻ at the chosen O's site, or within 2.5 Å of it. At 0 that N has one hole, and at +1 it's bonded to a neighbouring O, wherever the two then lie. A lone N with two holes, or one that is bonded to several O, wasn't searched. A single hole counts as trapped if two atoms have at least 0.45 of its spin in r²SCAN, by Hirshfeld's moments. r²SCAN tends to spread a hole, and to distort the film too little about it. It may find none where a hybrid would, and the hybrids' single points may bind one too weakly. That, or a missed form, would make the correlation energy U too low. A formation energy has the Fermi level at the same method's conduction edge, counts N from ½N₂ and O from ½O₂ at rest, and has Kumagai and Oba's correction for a charge's images. A level (q/q′) is the Fermi level at which those charges' lowest forms tie. Unless they say otherwise, levels are counted from the same method's conduction edge in the perfect cell, with its atoms at rest, so a positive one is in the band. The valence edge is that cell's highest filled level, and a level under it means that the holes would rather be in the band. Two charges' forms may lie at different places, and what is calculated from both then includes the energy of that move. A site that has no such form, as one that traps nothing, has no value. At 30 sites of ten such defects in three compositions, r²SCAN's search was repeated with up to twice the starts and other random shakes. Of their 55 forms, 51 kept their energy within 0.05 eV. The other four differed by 0.3 to 0.5 eV (20 to 35% of r²SCAN's mean gap), two each way, so a search can miss a lower form. In cells four times as large, relaxed again in r²SCAN at the lower cutoff and with no new search, 55 formation energies moved by 0.13 eV, and 39 levels by 0.12 (root mean squares; both about 9% of that gap). Those of charged added O, of two holes and of two trapped electrons moved by up to 0.5. At the same structures, 16 r²SCAN levels differed in VASP by 0.04 eV, and 47 formation energies by 0.08 (root mean squares; 3 and 6% of that gap). From each method's conduction edge, 27 two-electron levels of added O, and of N, F or Cl in an O's place, lay on average 0.60 eV higher in r²SCAN than in the RPA with G₀W₀'s edge, and 0.42 higher in HSE06 (20 and 14% of G₀W₀'s gap). DD-PBE0's and HISS's differed from the RPA's by 2 and 4% of it (root mean squares). No energy or level of this defect in an amorphous film was compared with a measurement, so those and their trends with composition are unchecked. In crystals, the enthalpies of making Zn₃N₂, GaN and InN from their metals' oxides and N₂, with O₂ given off, were compared with measured ones, at 298 K and with r²SCAN's harmonic modes. HSE06's were 8% too low (0.39 eV for each N; a root mean square), which misses our bar of 0.2 eV, DD-PBE0's 8%, r²SCAN's 6% and HISS's 3%. HSE06's changes between metals were off by 22% of the measured changes, within our bar of 50%. In crystalline ZnO, the (0/−1) level's depth under the conduction edge was compared with a measured optical threshold. HSE06's was 45% too shallow (0.95 eV), which misses our bar of 0.3 eV, r²SCAN's 72%, DD-PBE0's 30% and HISS's 27%, though a threshold can overstate a level's depth. There HSE06 puts most of the neutral form's hole on N, as is observed. The level's change between oxides is unchecked. HSE06's gap of amorphous InGaZnO₄ is 21% under measured ones, and DD-PBE0's and HISS's are 8 to 9% over."], "members": [{"member": "cell 1, site 102 (In2Ga2)", "r²SCAN": 2.01, "HSE06": 1.74, "DD-PBE0": 0.76, "HISS": 0.38, "HSE06, relaxed": 1.65}, {"member": "cell 1, site 148 (InGa2)", "r²SCAN": 1.98, "HSE06": 1.87, "DD-PBE0": 0.92, "HISS": 0.86, "HSE06, relaxed": 1.73}, {"member": "cell 2, site 144 (In3Ga)", "r²SCAN": 1.25, "HSE06": 0.79, "DD-PBE0": -0.19, "HISS": -0.7, "HSE06, relaxed": 0.59}, {"member": "cell 2, site 76 (InGa2)", "r²SCAN": 1.43, "HSE06": 1.1, "DD-PBE0": 0.13, "HISS": -0.19, "HSE06, relaxed": 0.89}, {"member": "cell 3, site 142 (InGa2)", "r²SCAN": 0.67, "HSE06": 0.43, "DD-PBE0": -0.54, "HISS": -0.82, "HSE06, relaxed": 0.35}, {"member": "cell 3, site 144 (In2Ga)", "r²SCAN": 0.63, "HSE06": 0.39, "DD-PBE0": -0.57, "HISS": -0.84, "HSE06, relaxed": 0.3}, {"member": "cell 4, site 122 (In3Ga)", "r²SCAN": 0.42, "HSE06": 0.16, "DD-PBE0": -0.81, "HISS": -1.17, "HSE06, relaxed": 0.03}, {"member": "cell 4, site 170 (In3)", "r²SCAN": 2.56, "HSE06": 2.37, "DD-PBE0": 1.4, "HISS": 1.14, "HSE06, relaxed": 2.31}, {"member": "cell 5, site 78 (In3Ga)", "r²SCAN": 1.86, "HSE06": 1.55, "DD-PBE0": 0.57, "HISS": 0.21, "HSE06, relaxed": 1.46}, {"member": "cell 5, site 89 (In4)", "r²SCAN": 0.24, "HSE06": -0.1, "DD-PBE0": -1.08, "HISS": -1.51}, {"member": "cell 6, site 169 (In3)", "r²SCAN": 1.5, "HSE06": 1.25, "DD-PBE0": 0.29, "HISS": 0.1, "HSE06, relaxed": 1.15}, {"member": "cell 6, site 172 (In3Ga)", "r²SCAN": 3.02, "HSE06": 2.89, "DD-PBE0": 1.94, "HISS": 1.93, "HSE06, relaxed": 2.81}, {"member": "cell 7, site 149 (In2Ga2)", "r²SCAN": 1.75, "HSE06": 1.35, "DD-PBE0": 0.36, "HISS": -0.19, "HSE06, relaxed": 1.27}, {"member": "cell 7, site 162 (In3Ga)", "r²SCAN": 1.49, "HSE06": 1.1, "DD-PBE0": 0.13, "HISS": -0.28, "HSE06, relaxed": 1.01}, {"member": "cell 8, site 176 (In4)", "r²SCAN": 2.42, "HSE06": 2.16, "DD-PBE0": 1.19, "HISS": 1.02, "HSE06, relaxed": 2.06}], "agreement": {"margin": 0.05, "all methods": {"on_each_member's_sign": {"agree": 7, "disagree": 8}, "on_each_pair's_order": {"agree": 99, "disagree": 2, "too_close_to_tell": 4}}, "HSE06 against r²SCAN": {"on_each_member's_sign": {"agree": 14, "disagree": 1}, "on_each_pair's_order": {"agree": 101, "disagree": 0, "too_close_to_tell": 4}, "mean_difference": -0.279, "mean_absolute_difference_as_percent_of_the_mean_size": 18.0, "mean_absolute_difference_in_changes_between_members_as_percent_of_their_mean_size": 11.8}, "DD-PBE0 against r²SCAN": {"on_each_member's_sign": {"agree": 10, "disagree": 5}, "on_each_pair's_order": {"agree": 101, "disagree": 0, "too_close_to_tell": 4}, "mean_difference": -1.25, "mean_absolute_difference_as_percent_of_the_mean_size": 80.6, "mean_absolute_difference_in_changes_between_members_as_percent_of_their_mean_size": 12.9}, "HISS against r²SCAN": {"on_each_member's_sign": {"agree": 7, "disagree": 8}, "on_each_pair's_order": {"agree": 99, "disagree": 2, "too_close_to_tell": 4}, "mean_difference": -1.55, "mean_absolute_difference_as_percent_of_the_mean_size": 100.3, "mean_absolute_difference_in_changes_between_members_as_percent_of_their_mean_size": 30.7}, "HSE06, relaxed against r²SCAN": {"on_each_member's_sign": {"agree": 13, "disagree": 0, "too_close_to_tell": 1}, "on_each_pair's_order": {"agree": 88, "disagree": 0, "too_close_to_tell": 3}, "mean_difference": -0.384, "mean_absolute_difference_as_percent_of_the_mean_size": 23.4, "mean_absolute_difference_in_changes_between_members_as_percent_of_their_mean_size": 15.8}}}]}